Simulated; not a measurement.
{"material": "Ir in Au at 700 K", "family": "solutes at the grain boundaries of liners, plugs and other chip metals", "design": {"metal": "Au", "solute": "Ir", "kelvin": 700}, "subject": "A solute's segregation to high-angle grain boundaries of a metal", "method": "The DFT code: r²SCAN with PAW at 420 eV and Gaussian smearing of 0.2 eV, extrapolated to none, with spin where the host is Co, and a starting spin on solutes that may keep one. One solute lies in a crystal of 96 to 128 atoms, or at one of three high-angle boundaries in a periodic bicrystal of 80 to 112. The learned potential PET-OMat (or PET-MAD, for Ti, and for O and F in Co, Mo and W) picks up to four sites at each, and DFT relaxes them. The boundaries' widths, the harmonic vibrations and the thermal expansion come from such a potential. White and Coghlan's isotherm combines the sites. Each energy is corrected, from DFT's stress, for the strain that the cell would release if the grain could swell or the boundary widen. The boundary's stiffness is the potential's.", "check_against_measurements": {"summary": "No usable free energy of one solute was found measured in any of these metals, so the checks are on others. On fourteen pairs in Cu, Ni, Al, Pt and Nb, the change between two solutes was 0.28 eV off, against 0.46 for predicting no change, and on ten in Fe it was 0.55 against 0.35, mostly since P and S were 1.1 and 0.7 eV too strong, with nearly every large change in the right direction. The measured values were about 0.6 of ours, so the error grows with the strength. Four pairs in hcp metals were checked, which is too few for a verdict. Ca and Y in Mg (−0.37 and −0.25 eV) were near the −0.32 and −0.27 that we derived from single boundaries' profiles (Mouhib 2024, whose own value from the peak is about −0.16, and Robson 2016). Co and Cr in Zr were too strong by 1.2 and 0.5 eV, against tracer diffusion's −0.07 and 0 (Corvalán Moya 2007), and the cause is unchecked. In an as-grown Ru film, which needn't be at equilibrium, one impurity that segregates in our calculation wasn't enriched at the boundaries (Wang and co-workers). Nothing checks the deepest site or the added volume, and the clean boundaries' energies, which the reports print, failed a check against hot metals, by threefold in W and Mo.", "properties": {"free energy of segregation to the boundaries": {"bar": "unchecked", "least_change_taken_as_resolved": "0.7 eV"}}, "failed": {"a clean boundary's energy": "an error in a change of 0.60 in the logarithm, against a bar of 0.30 and 0.50 for predicting no change"}}, "limits": "Three ordered boundaries stand for a polycrystal's. The sites fill independently, so solutes neither attract nor repel one another, beyond their own images 5 to 10 Å away. Whether the solute would dissolve or precipitate isn't tested. A site is set aside if the boundary rebuilds around it and stays so without the solute. In the small cell one grain can slide about 1 Å towards a solute. Such sites are kept, and their number is rough. A solute with no preference comes out near −0.05 eV, since the sites that are counted can make several monolayers. The boundaries in Ti, hcp Co and Au include twins or other boundaries of low energy, since some that are more general rebuild in the potential. r²SCAN in the DFT code gives hcp Co a fault of −75 mJ/m², against a measured 27 (Korner 1983), and magnetises Pd, which is held nonmagnetic here. The causes are unchecked. A solute with spin starts from one state in each cell, and no lower one is sought. In test cells of non-magnetic metals, of which only Cu's had a grain boundary, other starts lowered none by more than 0.13 eV, except Co in Au (0.7 eV). At the twist boundaries of Ti and hcp Co, the k-mesh lacks some of the cell's symmetry along its long axis, which the DFT code may warn of. The effect wasn't measured.", "values": [{"property": "volume that one dissolved atom adds", "value": -3.824, "unit": "Å³"}, {"property": "free energy of segregation to the boundaries", "value": -0.071, "unit": "eV"}, {"property": "segregation energy at the deepest site that was calculated", "value": 0.026, "unit": "eV"}], "free_energy_of_segregation_eV_by_kelvin": {"400": -0.009, "500": -0.027, "600": -0.048, "700": -0.071, "800": -0.097, "900": -0.126}, "report": "Au is fcc here, with a = 4.124 Å and a bulk modulus of 153 GPa.\nIn the grain, Ir (in place of one Au, 12 neighbours at 2.88 Å and the next at 4.14) changes the volume by -3.82 Å³, or -22% of one Au atom's. The learned potential PET-OMat relaxed that cell, and r²SCAN's forces on it were too small to ask for a further step.\nThe energy to move one Ir from the grain to each site, without vibrations, so that a negative one attracts it. The learned potential PET-OMat picked and first relaxed these sites, and r²SCAN in the DFT code relaxed them further wherever its forces asked for that. A site's number names a place in that clean boundary, and is the same for every solute in this metal. Its count can take in other sites that are nearly alike.\n  Σ9(221) tilt, clean 0.28 J/m² at 0 K:\n    +0.03 eV, counted as 7.8 sites/nm² (in place of one Au, 0.0 Å from site 9, with like sites only 2.92 Å apart, 12 neighbours at 2.81–2.90 Å and the next at 4.09)\n    +0.10 eV, counted as 3.9 sites/nm² (in place of one Au, 0.0 Å from site 8, with like sites only 2.91 Å apart, 12 neighbours at 2.85–3.00 Å and the next at 4.07)\n    +0.21 eV, counted as 3.9 sites/nm² (in place of one Au, 0.0 Å from site 10, with like sites only 2.92 Å apart, 12 neighbours at 2.82–2.93 Å and the next at 4.10)\n  Σ11(113) tilt, clean 0.12 J/m² at 0 K:\n    +0.08 eV, counted as 21.3 sites/nm² (in place of one Au, 0.0 Å from site 4, with like sites only 2.86 Å apart, 12 neighbours at 2.83–2.97 Å and the next at 4.02)\n    +0.19 eV, counted as 14.2 sites/nm² (in place of one Au, 0.1 Å from site 1, with like sites only 2.75 Å apart, 11 neighbours at 2.72–2.93 Å and the next at 4.04)\n    +0.24 eV, counted as 7.1 sites/nm² (in place of one Au, 0.1 Å from site 3, with like sites only 2.92 Å apart, 12 neighbours at 2.88–2.96 Å and the next at 4.20)\n  Σ5(100) twist, clean 0.32 J/m² at 0 K:\n    +0.03 eV, counted as 4.7 sites/nm² (in place of one Au, 0.0 Å from site 5, 12 neighbours at 2.83–2.89 Å and the next at 4.09)\n    +0.05 eV, counted as 18.8 sites/nm² (in place of one Au, 0.0 Å from site 4, with like sites only 2.85 Å apart, 12 neighbours at 2.82–3.04 Å and the next at 4.13)\n    +0.16 eV, counted as 18.8 sites/nm² (in place of one Au, 0.2 Å from site 1, with like sites only 2.70 Å apart, 10 neighbours at 2.66–2.91 Å and the next at 3.93)\n    +0.63 eV, counted as 4.7 sites/nm² (interstitial, with the grains slid, 11 neighbours at 2.65–3.04 Å and the next at 4.02)\nTo the three boundaries together, at 700 K and a quarter of a monolayer, the free energy of segregation is -0.07 eV. It would be +0.02 without the vibrations and thermal expansion, which are the learned potential's, on the structures that it relaxed.", "cells": [{"cell": "clean grain", "dft_version": "0.2.0", "k_mesh": [6, 6, 6], "energy_eV": -1421658.4147126144, "stress_GPa": [[-0.0061, 0.0, 0.0], [0.0, -0.0061, 0.0], [0.0, 0.0, -0.0061]], "total_site_moment_bohr_magnetons": 0.0, "start_made_by": "the ideal lattice", "start_angstrom": {"symbols": ["Au", "Au", "Au", "Au", "Au", "Au", "Au", "Au", "Au", "Au", "Au", "Au", "Au", "Au", "Au", "Au", "Au", "Au", "Au", "Au", "Au", "Au", "Au", "Au", "Au", "Au", "Au", "Au", "Au", "Au", "Au", "Au", "Au", "Au", "Au", "Au", "Au", "Au", "Au", "Au", "Au", "Au", "Au", "Au", "Au", "Au", "Au", "Au", "Au", "Au", "Au", "Au", "Au", "Au", "Au", "Au", "Au", "Au", "Au", "Au", "Au", "Au", "Au", "Au", "Au", "Au", "Au", "Au", "Au", "Au", "Au", "Au", "Au", "Au", "Au", "Au", "Au", "Au", "Au", "Au", "Au", "Au", "Au", "Au", "Au", "Au", "Au", "Au", "Au", "Au", "Au", "Au", "Au", "Au", "Au", "Au", "Au", "Au", "Au", "Au", "Au", "Au", "Au", "Au", "Au", "Au", "Au", "Au"], "cell": [[12.3729, 0.0, 0.0], [0.0, 12.3729, 0.0], [0.0, 0.0, 12.3729]], "positions": [[0.0, 0.0, 0.0], [0.0, 2.06215, 2.06215], [2.06215, 0.0, 2.06215], [2.06215, 2.06215, 0.0], [0.0, 0.0, 4.1243], [0.0, 2.06215, 6.18645], [2.06215, 0.0, 6.18645], [2.06215, 2.06215, 4.1243], [0.0, 0.0, 8.2486], [0.0, 2.06215, 10.31075], [2.06215, 0.0, 10.31075], [2.06215, 2.06215, 8.2486], [0.0, 4.1243, 0.0], [0.0, 6.18645, 2.06215], [2.06215, 4.1243, 2.06215], [2.06215, 6.18645, 0.0], [0.0, 4.1243, 4.1243], [0.0, 6.18645, 6.18645], [2.06215, 4.1243, 6.18645], [2.06215, 6.18645, 4.1243], [0.0, 4.1243, 8.2486], [0.0, 6.18645, 10.31075], [2.06215, 4.1243, 10.31075], [2.06215, 6.18645, 8.2486], [0.0, 8.2486, 0.0], [0.0, 10.31075, 2.06215], [2.06215, 8.2486, 2.06215], [2.06215, 10.31075, 0.0], [0.0, 8.2486, 4.1243], [0.0, 10.31075, 6.18645], [2.06215, 8.2486, 6.18645], [2.06215, 10.31075, 4.1243], [0.0, 8.2486, 8.2486], [0.0, 10.31075, 10.31075], [2.06215, 8.2486, 10.31075], [2.06215, 10.31075, 8.2486], [4.1243, 0.0, 0.0], [4.1243, 2.06215, 2.06215], [6.18645, 0.0, 2.06215], [6.18645, 2.06215, 0.0], [4.1243, 0.0, 4.1243], [4.1243, 2.06215, 6.18645], [6.18645, 0.0, 6.18645], [6.18645, 2.06215, 4.1243], [4.1243, 0.0, 8.2486], [4.1243, 2.06215, 10.31075], [6.18645, 0.0, 10.31075], [6.18645, 2.06215, 8.2486], [4.1243, 4.1243, 0.0], [4.1243, 6.18645, 2.06215], [6.18645, 4.1243, 2.06215], [6.18645, 6.18645, 0.0], [4.1243, 4.1243, 4.1243], [4.1243, 6.18645, 6.18645], [6.18645, 4.1243, 6.18645], [6.18645, 6.18645, 4.1243], [4.1243, 4.1243, 8.2486], [4.1243, 6.18645, 10.31075], [6.18645, 4.1243, 10.31075], [6.18645, 6.18645, 8.2486], [4.1243, 8.2486, 0.0], [4.1243, 10.31075, 2.06215], [6.18645, 8.2486, 2.06215], [6.18645, 10.31075, 0.0], [4.1243, 8.2486, 4.1243], [4.1243, 10.31075, 6.18645], [6.18645, 8.2486, 6.18645], [6.18645, 10.31075, 4.1243], [4.1243, 8.2486, 8.2486], [4.1243, 10.31075, 10.31075], [6.18645, 8.2486, 10.31075], [6.18645, 10.31075, 8.2486], [8.2486, 0.0, 0.0], [8.2486, 2.06215, 2.06215], [10.31075, 0.0, 2.06215], [10.31075, 2.06215, 0.0], [8.2486, 0.0, 4.1243], [8.2486, 2.06215, 6.18645], [10.31075, 0.0, 6.18645], [10.31075, 2.06215, 4.1243], [8.2486, 0.0, 8.2486], [8.2486, 2.06215, 10.31075], [10.31075, 0.0, 10.31075], [10.31075, 2.06215, 8.2486], [8.2486, 4.1243, 0.0], [8.2486, 6.18645, 2.06215], [10.31075, 4.1243, 2.06215], [10.31075, 6.18645, 0.0], [8.2486, 4.1243, 4.1243], [8.2486, 6.18645, 6.18645], [10.31075, 4.1243, 6.18645], [10.31075, 6.18645, 4.1243], [8.2486, 4.1243, 8.2486], [8.2486, 6.18645, 10.31075], [10.31075, 4.1243, 10.31075], [10.31075, 6.18645, 8.2486], [8.2486, 8.2486, 0.0], [8.2486, 10.31075, 2.06215], [10.31075, 8.2486, 2.06215], [10.31075, 10.31075, 0.0], [8.2486, 8.2486, 4.1243], [8.2486, 10.31075, 6.18645], [10.31075, 8.2486, 6.18645], [10.31075, 10.31075, 4.1243], [8.2486, 8.2486, 8.2486], [8.2486, 10.31075, 10.31075], [10.31075, 8.2486, 10.31075], [10.31075, 10.31075, 8.2486]]}, "relaxed_by_dft_angstrom": {"symbols": ["Au", "Au", "Au", "Au", "Au", "Au", "Au", "Au", "Au", "Au", "Au", "Au", "Au", "Au", "Au", "Au", "Au", "Au", "Au", "Au", "Au", "Au", "Au", "Au", "Au", "Au", "Au", "Au", "Au", "Au", "Au", "Au", "Au", "Au", "Au", "Au", "Au", "Au", "Au", "Au", "Au", "Au", "Au", "Au", "Au", "Au", "Au", "Au", "Au", "Au", "Au", "Au", "Au", "Au", "Au", "Au", "Au", "Au", "Au", "Au", "Au", "Au", "Au", "Au", "Au", "Au", "Au", "Au", "Au", "Au", "Au", "Au", "Au", "Au", "Au", "Au", "Au", "Au", "Au", "Au", "Au", "Au", "Au", "Au", "Au", "Au", "Au", "Au", "Au", "Au", "Au", "Au", "Au", "Au", "Au", "Au", "Au", "Au", "Au", "Au", "Au", "Au", "Au", "Au", "Au", "Au", "Au", "Au"], "cell": [[12.3729, 0.0, 0.0], [0.0, 12.3729, 0.0], [0.0, 0.0, 12.3729]], "positions": [[0.0, 0.0, 0.0], [0.0, 2.06215, 2.06215], [2.06215, 0.0, 2.06215], [2.06215, 2.06215, 0.0], [0.0, 0.0, 4.1243], [0.0, 2.06215, 6.18645], [2.06215, 0.0, 6.18645], [2.06215, 2.06215, 4.1243], [0.0, 0.0, 8.2486], [0.0, 2.06215, 10.31075], [2.06215, 0.0, 10.31075], [2.06215, 2.06215, 8.2486], [0.0, 4.1243, 0.0], [0.0, 6.18645, 2.06215], [2.06215, 4.1243, 2.06215], [2.06215, 6.18645, 0.0], [0.0, 4.1243, 4.1243], [0.0, 6.18645, 6.18645], [2.06215, 4.1243, 6.18645], [2.06215, 6.18645, 4.1243], [0.0, 4.1243, 8.2486], [0.0, 6.18645, 10.31075], [2.06215, 4.1243, 10.31075], [2.06215, 6.18645, 8.2486], [0.0, 8.2486, 0.0], [0.0, 10.31075, 2.06215], [2.06215, 8.2486, 2.06215], [2.06215, 10.31075, 0.0], [0.0, 8.2486, 4.1243], [0.0, 10.31075, 6.18645], [2.06215, 8.2486, 6.18645], [2.06215, 10.31075, 4.1243], [0.0, 8.2486, 8.2486], [0.0, 10.31075, 10.31075], [2.06215, 8.2486, 10.31075], [2.06215, 10.31075, 8.2486], [4.1243, 0.0, 0.0], [4.1243, 2.06215, 2.06215], [6.18645, 0.0, 2.06215], [6.18645, 2.06215, 0.0], [4.1243, 0.0, 4.1243], [4.1243, 2.06215, 6.18645], [6.18645, 0.0, 6.18645], [6.18645, 2.06215, 4.1243], [4.1243, 0.0, 8.2486], [4.1243, 2.06215, 10.31075], [6.18645, 0.0, 10.31075], [6.18645, 2.06215, 8.2486], [4.1243, 4.1243, 0.0], [4.1243, 6.18645, 2.06215], [6.18645, 4.1243, 2.06215], [6.18645, 6.18645, 0.0], [4.1243, 4.1243, 4.1243], [4.1243, 6.18645, 6.18645], [6.18645, 4.1243, 6.18645], [6.18645, 6.18645, 4.1243], [4.1243, 4.1243, 8.2486], [4.1243, 6.18645, 10.31075], [6.18645, 4.1243, 10.31075], [6.18645, 6.18645, 8.2486], [4.1243, 8.2486, 0.0], [4.1243, 10.31075, 2.06215], [6.18645, 8.2486, 2.06215], [6.18645, 10.31075, 0.0], [4.1243, 8.2486, 4.1243], [4.1243, 10.31075, 6.18645], [6.18645, 8.2486, 6.18645], [6.18645, 10.31075, 4.1243], [4.1243, 8.2486, 8.2486], [4.1243, 10.31075, 10.31075], [6.18645, 8.2486, 10.31075], [6.18645, 10.31075, 8.2486], [8.2486, 0.0, 0.0], [8.2486, 2.06215, 2.06215], [10.31075, 0.0, 2.06215], [10.31075, 2.06215, 0.0], [8.2486, 0.0, 4.1243], [8.2486, 2.06215, 6.18645], [10.31075, 0.0, 6.18645], [10.31075, 2.06215, 4.1243], [8.2486, 0.0, 8.2486], [8.2486, 2.06215, 10.31075], [10.31075, 0.0, 10.31075], [10.31075, 2.06215, 8.2486], [8.2486, 4.1243, 0.0], [8.2486, 6.18645, 2.06215], [10.31075, 4.1243, 2.06215], [10.31075, 6.18645, 0.0], [8.2486, 4.1243, 4.1243], [8.2486, 6.18645, 6.18645], [10.31075, 4.1243, 6.18645], [10.31075, 6.18645, 4.1243], [8.2486, 4.1243, 8.2486], [8.2486, 6.18645, 10.31075], [10.31075, 4.1243, 10.31075], [10.31075, 6.18645, 8.2486], [8.2486, 8.2486, 0.0], [8.2486, 10.31075, 2.06215], [10.31075, 8.2486, 2.06215], [10.31075, 10.31075, 0.0], [8.2486, 8.2486, 4.1243], [8.2486, 10.31075, 6.18645], [10.31075, 8.2486, 6.18645], [10.31075, 10.31075, 4.1243], [8.2486, 8.2486, 8.2486], [8.2486, 10.31075, 10.31075], [10.31075, 8.2486, 10.31075], [10.31075, 10.31075, 8.2486]]}}, {"cell": "grain with one Ir", "site": "in place of one Au, 12 neighbours at 2.88 Å and the next at 4.14", "energy_from_the_grain_eV": 0.0, "k_mesh": [6, 6, 6], "energy_eV": -1420442.3387468965, "stress_GPa": [[0.3024, -0.0, -0.0], [-0.0, 0.3024, -0.0], [-0.0, -0.0, 0.3024]], "total_site_moment_bohr_magnetons": 0.0, "start_made_by": "relaxation in the learned potential PET-OMat", "start_angstrom": {"symbols": ["Ir", "Au", "Au", "Au", "Au", "Au", "Au", "Au", "Au", "Au", "Au", "Au", "Au", "Au", "Au", "Au", "Au", "Au", "Au", "Au", "Au", "Au", "Au", "Au", "Au", "Au", "Au", "Au", "Au", "Au", "Au", "Au", "Au", "Au", "Au", "Au", "Au", "Au", "Au", "Au", "Au", "Au", "Au", "Au", "Au", "Au", "Au", "Au", "Au", "Au", "Au", "Au", "Au", "Au", "Au", "Au", "Au", "Au", "Au", "Au", "Au", "Au", "Au", "Au", "Au", "Au", "Au", "Au", "Au", "Au", "Au", "Au", "Au", "Au", "Au", "Au", "Au", "Au", "Au", "Au", "Au", "Au", "Au", "Au", "Au", "Au", "Au", "Au", "Au", "Au", "Au", "Au", "Au", "Au", "Au", "Au", "Au", "Au", "Au", "Au", "Au", "Au", "Au", "Au", "Au", "Au", "Au", "Au"], "cell": [[12.3729, 0.0, 0.0], [0.0, 12.3729, 0.0], [0.0, 0.0, 12.3729]], "positions": [[0.001141, 0.002503, 0.005775], [0.001141, 2.036853, 2.040125], [2.035492, 0.002503, 2.040125], [2.035492, 2.036853, 0.005775], [0.001141, 0.002503, 4.15024], [0.001141, 2.071921, 6.192225], [2.07056, 0.002503, 6.192225], [2.058859, 2.06022, 4.124567], [0.001141, 0.002503, 8.23421], [0.001141, 2.036853, 10.344325], [2.035492, 0.002503, 10.344325], [2.058859, 2.06022, 8.259883], [0.001141, 4.146968, 0.005775], [0.001141, 6.188953, 2.075193], [2.058859, 4.121295, 2.063492], [2.07056, 6.188953, 0.005775], [0.001141, 4.110509, 4.113781], [0.001141, 6.188953, 6.192225], [2.060731, 4.126987, 6.192225], [2.060731, 6.188953, 4.130259], [0.001141, 4.110509, 8.270669], [0.001141, 6.188953, 10.309257], [2.058859, 4.121295, 10.320958], [2.060731, 6.188953, 8.254191], [0.001141, 8.230938, 0.005775], [0.001141, 10.341053, 2.040125], [2.058859, 8.256611, 2.063492], [2.035492, 10.341053, 0.005775], [0.001141, 8.267397, 4.113781], [0.001141, 10.305985, 6.192225], [2.060731, 8.250919, 6.192225], [2.058859, 10.317686, 4.124567], [0.001141, 8.267397, 8.270669], [0.001141, 10.341053, 10.344325], [2.058859, 8.256611, 10.320958], [2.058859, 10.317686, 8.259883], [4.145606, 0.002503, 0.005775], [4.119933, 2.06022, 2.063492], [6.187591, 0.002503, 2.075193], [6.187591, 2.071921, 0.005775], [4.109147, 0.002503, 4.113781], [4.125625, 2.062093, 6.192225], [6.187591, 0.002503, 6.192225], [6.187591, 2.062093, 4.130259], [4.109147, 0.002503, 8.270669], [4.119933, 2.06022, 10.320958], [6.187591, 0.002503, 10.309257], [6.187591, 2.062093, 8.254191], [4.109147, 4.110509, 0.005775], [4.125625, 6.188953, 2.065365], [6.187591, 4.126987, 2.065365], [6.187591, 6.188953, 0.005775], [4.122689, 4.12405, 4.127322], [4.124623, 6.188953, 6.192225], [6.187591, 4.125985, 6.192225], [6.187591, 6.188953, 4.129257], [4.122689, 4.12405, 8.257128], [4.125625, 6.188953, 10.319086], [6.187591, 4.126987, 10.319086], [6.187591, 6.188953, 8.255193], [4.109147, 8.267397, 0.005775], [4.119933, 10.317686, 2.063492], [6.187591, 8.250919, 2.065365], [6.187591, 10.305985, 0.005775], [4.122689, 8.253856, 4.127322], [4.125625, 10.315814, 6.192225], [6.187591, 8.251921, 6.192225], [6.187591, 10.315814, 4.130259], [4.122689, 8.253856, 8.257128], [4.119933, 10.317686, 10.320958], [6.187591, 8.250919, 10.319086], [6.187591, 10.315814, 8.254191], [8.229577, 0.002503, 0.005775], [8.255249, 2.06022, 2.063492], [10.339691, 0.002503, 2.040125], [10.339691, 2.036853, 0.005775], [8.266036, 0.002503, 4.113781], [8.249558, 2.062093, 6.192225], [10.304623, 0.002503, 6.192225], [10.316324, 2.06022, 4.124567], [8.266036, 0.002503, 8.270669], [8.255249, 2.06022, 10.320958], [10.339691, 0.002503, 10.344325], [10.316324, 2.06022, 8.259883], [8.266036, 4.110509, 0.005775], [8.249558, 6.188953, 2.065365], [10.316324, 4.121295, 2.063492], [10.304623, 6.188953, 0.005775], [8.252494, 4.12405, 4.127322], [8.250559, 6.188953, 6.192225], [10.314452, 4.126987, 6.192225], [10.314452, 6.188953, 4.130259], [8.252494, 4.12405, 8.257128], [8.249558, 6.188953, 10.319086], [10.316324, 4.121295, 10.320958], [10.314452, 6.188953, 8.254191], [8.266036, 8.267397, 0.005775], [8.255249, 10.317686, 2.063492], [10.316324, 8.256611, 2.063492], [10.339691, 10.341053, 0.005775], [8.252494, 8.253856, 4.127322], [8.249558, 10.315814, 6.192225], [10.314452, 8.250919, 6.192225], [10.316324, 10.317686, 4.124567], [8.252494, 8.253856, 8.257128], [8.255249, 10.317686, 10.320958], [10.316324, 8.256611, 10.320958], [10.316324, 10.317686, 8.259883]]}, "relaxed_by_dft_angstrom": {"symbols": ["Ir", "Au", "Au", "Au", "Au", "Au", "Au", "Au", "Au", "Au", "Au", "Au", "Au", "Au", "Au", "Au", "Au", "Au", "Au", "Au", "Au", "Au", "Au", "Au", "Au", "Au", "Au", "Au", "Au", "Au", "Au", "Au", "Au", "Au", "Au", "Au", "Au", "Au", "Au", "Au", "Au", "Au", "Au", "Au", "Au", "Au", "Au", "Au", "Au", "Au", "Au", "Au", "Au", "Au", "Au", "Au", "Au", "Au", "Au", "Au", "Au", "Au", "Au", "Au", "Au", "Au", "Au", "Au", "Au", "Au", "Au", "Au", "Au", "Au", "Au", "Au", "Au", "Au", "Au", "Au", "Au", "Au", "Au", "Au", "Au", "Au", "Au", "Au", "Au", "Au", "Au", "Au", "Au", "Au", "Au", "Au", "Au", "Au", "Au", "Au", "Au", "Au", "Au", "Au", "Au", "Au", "Au", "Au"], "cell": [[12.3729, 0.0, 0.0], [0.0, 12.3729, 0.0], [0.0, 0.0, 12.3729]], "positions": [[0.001141, 0.002503, 0.005775], [0.001141, 2.036853, 2.040125], [2.035491, 0.002503, 2.040125], [2.035491, 2.036853, 0.005775], [0.001141, 0.002503, 4.15024], [0.001141, 2.071921, 6.192225], [2.070559, 0.002503, 6.192225], [2.058858, 2.06022, 4.124567], [0.001141, 0.002503, 8.23421], [0.001141, 2.036853, 10.344325], [2.035491, 0.002503, 10.344325], [2.058858, 2.06022, 8.259883], [0.001141, 4.146968, 0.005775], [0.001141, 6.188953, 2.075193], [2.058858, 4.121295, 2.063492], [2.070559, 6.188953, 0.005775], [0.001141, 4.110509, 4.113781], [0.001141, 6.188953, 6.192225], [2.060731, 4.126987, 6.192225], [2.060731, 6.188953, 4.130259], [0.001141, 4.110509, 8.270669], [0.001141, 6.188953, 10.309257], [2.058858, 4.121295, 10.320958], [2.060731, 6.188953, 8.254191], [0.001141, 8.230938, 0.005775], [0.001141, 10.341053, 2.040125], [2.058858, 8.256611, 2.063492], [2.035491, 10.341053, 0.005775], [0.001141, 8.267397, 4.113781], [0.001141, 10.305985, 6.192225], [2.060731, 8.250919, 6.192225], [2.058858, 10.317686, 4.124567], [0.001141, 8.267397, 8.270669], [0.001141, 10.341053, 10.344325], [2.058858, 8.256611, 10.320958], [2.058858, 10.317686, 8.259883], [4.145606, 0.002503, 0.005775], [4.119933, 2.06022, 2.063492], [6.187591, 0.002503, 2.075193], [6.187591, 2.071921, 0.005775], [4.109147, 0.002503, 4.113781], [4.125625, 2.062093, 6.192225], [6.187591, 0.002503, 6.192225], [6.187591, 2.062093, 4.130259], [4.109147, 0.002503, 8.270669], [4.119933, 2.06022, 10.320958], [6.187591, 0.002503, 10.309257], [6.187591, 2.062093, 8.254191], [4.109147, 4.110509, 0.005775], [4.125625, 6.188953, 2.065365], [6.187591, 4.126987, 2.065365], [6.187591, 6.188953, 0.005775], [4.122688, 4.12405, 4.127322], [4.124623, 6.188953, 6.192225], [6.187591, 4.125985, 6.192225], [6.187591, 6.188953, 4.129257], [4.122688, 4.12405, 8.257128], [4.125625, 6.188953, 10.319086], [6.187591, 4.126987, 10.319086], [6.187591, 6.188953, 8.255193], [4.109147, 8.267397, 0.005775], [4.119933, 10.317686, 2.063492], [6.187591, 8.250919, 2.065365], [6.187591, 10.305985, 0.005775], [4.122688, 8.253856, 4.127322], [4.125625, 10.315814, 6.192225], [6.187591, 8.251921, 6.192225], [6.187591, 10.315814, 4.130259], [4.122688, 8.253856, 8.257128], [4.119933, 10.317686, 10.320958], [6.187591, 8.250919, 10.319086], [6.187591, 10.315814, 8.254191], [8.229576, 0.002503, 0.005775], [8.255249, 2.06022, 2.063492], [10.339691, 0.002503, 2.040125], [10.339691, 2.036853, 0.005775], [8.266035, 0.002503, 4.113781], [8.249557, 2.062093, 6.192225], [10.304623, 0.002503, 6.192225], [10.316324, 2.06022, 4.124567], [8.266035, 0.002503, 8.270669], [8.255249, 2.06022, 10.320958], [10.339691, 0.002503, 10.344325], [10.316324, 2.06022, 8.259883], [8.266035, 4.110509, 0.005775], [8.249557, 6.188953, 2.065365], [10.316324, 4.121295, 2.063492], [10.304623, 6.188953, 0.005775], [8.252494, 4.12405, 4.127322], [8.250559, 6.188953, 6.192225], [10.314452, 4.126987, 6.192225], [10.314452, 6.188953, 4.130259], [8.252494, 4.12405, 8.257128], [8.249557, 6.188953, 10.319086], [10.316324, 4.121295, 10.320958], [10.314452, 6.188953, 8.254191], [8.266035, 8.267397, 0.005775], [8.255249, 10.317686, 2.063492], [10.316324, 8.256611, 2.063492], [10.339691, 10.341053, 0.005775], [8.252494, 8.253856, 4.127322], [8.249557, 10.315814, 6.192225], [10.314452, 8.250919, 6.192225], [10.316324, 10.317686, 4.124567], [8.252494, 8.253856, 8.257128], [8.255249, 10.317686, 10.320958], [10.316324, 8.256611, 10.320958], [10.316324, 10.317686, 8.259883]]}}, {"cell": "clean Σ9(221) tilt boundary", "k_mesh": [4, 4, 2], "energy_eV": -1263693.6479817806, "stress_GPa": [[1.8215, -0.0, -0.0], [-0.0, 0.8446, -0.0224], [-0.0, -0.0224, 0.1522]], "total_site_moment_bohr_magnetons": 0.0, "start_made_by": "relaxation in the learned potential PET-OMat", "start_angstrom": {"symbols": ["Au", "Au", "Au", "Au", "Au", "Au", "Au", "Au", "Au", "Au", "Au", "Au", "Au", "Au", "Au", "Au", "Au", "Au", "Au", "Au", "Au", "Au", "Au", "Au", "Au", "Au", "Au", "Au", "Au", "Au", "Au", "Au", "Au", "Au", "Au", "Au", "Au", "Au", "Au", "Au", "Au", "Au", "Au", "Au", "Au", "Au", "Au", "Au", "Au", "Au", "Au", "Au", "Au", "Au", "Au", "Au", "Au", "Au", "Au", "Au", "Au", "Au", "Au", "Au", "Au", "Au", "Au", "Au", "Au", "Au", "Au", "Au", "Au", "Au", "Au", "Au", "Au", "Au", "Au", "Au", "Au", "Au", "Au", "Au", "Au", "Au", "Au", "Au", "Au", "Au", "Au", "Au", "Au", "Au", "Au", "Au"], "cell": [[8.748961, -0.0, -0.0], [-0.0, 8.748961, -0.0], [-0.0, 0.874896, 22.723757]], "positions": [[0.733412, 8.960013, 17.651786], [2.191572, 2.654693, 18.190773], [0.733412, 5.008933, 18.8799], [2.191572, 7.443583, 19.701152], [0.733412, 1.157521, 20.371398], [2.191572, 3.588873, 20.951993], [0.733412, 5.997183, 21.730097], [2.191572, 8.419217, 22.417087], [0.733412, 1.274692, 0.333305], [2.191572, 3.696726, 1.020296], [0.733412, 6.105035, 1.798399], [2.191572, 8.536388, 2.378995], [0.733412, 2.250326, 3.049241], [2.191572, 4.684976, 3.870492], [0.733412, 7.039216, 4.559619], [2.191572, 0.733896, 5.098607], [2.191572, 6.579051, 16.989356], [0.733412, 2.227644, 15.759791], [2.191572, 4.598527, 15.063931], [0.733412, 7.06246, 14.569688], [2.191572, 0.665099, 13.858661], [0.733412, 3.07793, 13.030464], [2.191572, 5.591557, 12.386317], [0.733412, 8.031318, 11.790418], [2.191572, 1.662591, 10.959975], [0.733412, 4.102352, 10.364076], [2.191572, 6.615979, 9.719929], [0.733412, 9.02881, 8.891731], [2.191572, 2.631449, 8.180705], [0.733412, 5.095382, 7.686462], [2.191572, 7.466265, 6.990602], [0.733412, 3.114858, 5.761037], [3.649732, 8.960013, 17.651786], [5.107893, 2.654693, 18.190773], [3.649732, 5.008933, 18.8799], [5.107893, 7.443583, 19.701152], [3.649732, 1.157521, 20.371398], [5.107893, 3.588873, 20.951993], [3.649732, 5.997183, 21.730097], [5.107893, 8.419217, 22.417087], [3.649732, 1.274692, 0.333305], [5.107893, 3.696726, 1.020296], [3.649732, 6.105035, 1.798399], [5.107893, 8.536388, 2.378995], [3.649732, 2.250326, 3.049241], [5.107893, 4.684976, 3.870492], [3.649732, 7.039216, 4.559619], [5.107893, 0.733896, 5.098607], [5.107893, 6.579051, 16.989356], [3.649732, 2.227644, 15.759791], [5.107893, 4.598527, 15.063931], [3.649732, 7.06246, 14.569688], [5.107893, 0.665099, 13.858661], [3.649732, 3.07793, 13.030464], [5.107893, 5.591557, 12.386317], [3.649732, 8.031318, 11.790418], [5.107893, 1.662591, 10.959975], [3.649732, 4.102352, 10.364076], [5.107893, 6.615979, 9.719929], [3.649732, 9.02881, 8.891731], [5.107893, 2.631449, 8.180705], [3.649732, 5.095382, 7.686462], [5.107893, 7.466265, 6.990602], [3.649732, 3.114858, 5.761037], [6.566053, 8.960013, 17.651786], [8.024213, 2.654693, 18.190773], [6.566053, 5.008933, 18.8799], [8.024213, 7.443583, 19.701152], [6.566053, 1.157521, 20.371398], [8.024213, 3.588873, 20.951993], [6.566053, 5.997183, 21.730097], [8.024213, 8.419217, 22.417087], [6.566053, 1.274692, 0.333305], [8.024213, 3.696726, 1.020296], [6.566053, 6.105035, 1.798399], [8.024213, 8.536388, 2.378995], [6.566053, 2.250326, 3.049241], [8.024213, 4.684976, 3.870492], [6.566053, 7.039216, 4.559619], [8.024213, 0.733896, 5.098607], [8.024213, 6.579051, 16.989356], [6.566053, 2.227644, 15.759791], [8.024213, 4.598527, 15.063931], [6.566053, 7.06246, 14.569688], [8.024213, 0.665099, 13.858661], [6.566053, 3.07793, 13.030464], [8.024213, 5.591557, 12.386317], [6.566053, 8.031318, 11.790418], [8.024213, 1.662591, 10.959975], [6.566053, 4.102352, 10.364076], [8.024213, 6.615979, 9.719929], [6.566053, 9.02881, 8.891731], [8.024213, 2.631449, 8.180705], [6.566053, 5.095382, 7.686462], [8.024213, 7.466265, 6.990602], [6.566053, 3.114858, 5.761037]]}, "relaxed_by_dft_angstrom": {"symbols": ["Au", "Au", "Au", "Au", "Au", "Au", "Au", "Au", "Au", "Au", "Au", "Au", "Au", "Au", "Au", "Au", "Au", "Au", "Au", "Au", "Au", "Au", "Au", "Au", "Au", "Au", "Au", "Au", "Au", "Au", "Au", "Au", "Au", "Au", "Au", "Au", "Au", "Au", "Au", "Au", "Au", "Au", "Au", "Au", "Au", "Au", "Au", "Au", "Au", "Au", "Au", "Au", "Au", "Au", "Au", "Au", "Au", "Au", "Au", "Au", "Au", "Au", "Au", "Au", "Au", "Au", "Au", "Au", "Au", "Au", "Au", "Au", "Au", "Au", "Au", "Au", "Au", "Au", "Au", "Au", "Au", "Au", "Au", "Au", "Au", "Au", "Au", "Au", "Au", "Au", "Au", "Au", "Au", "Au", "Au", "Au"], "cell": [[8.748961, 0.0, 0.0], [0.0, 8.748961, 0.0], [0.0, 0.874896, 22.723757]], "positions": [[0.733412, 8.955521, 17.629233], [2.191572, 2.656861, 18.177018], [0.733412, 5.007063, 18.882518], [2.191572, 7.455437, 19.694462], [0.733412, 1.166417, 20.348328], [2.191572, 3.591299, 20.96301], [0.733412, 6.002419, 21.722182], [2.191572, 8.431066, 22.413244], [0.733412, 1.262843, 0.337149], [2.191572, 3.69149, 1.02821], [0.733412, 6.10261, 1.787383], [2.191572, 8.527492, 2.402065], [0.733412, 2.238472, 3.055931], [2.191572, 4.686846, 3.867875], [0.733412, 7.037048, 4.573375], [2.191572, 0.738388, 5.12116], [2.191572, 6.568374, 16.993431], [0.733412, 2.22723, 15.748321], [2.191572, 4.59751, 15.075037], [0.733412, 7.068918, 14.577137], [2.191572, 0.666951, 13.856788], [0.733412, 3.088457, 13.025806], [2.191572, 5.590352, 12.39871], [0.733412, 8.030089, 11.785881], [2.191572, 1.66382, 10.964511], [0.733412, 4.103557, 10.351683], [2.191572, 6.605452, 9.724587], [0.733412, 9.026958, 8.893605], [2.191572, 2.624991, 8.173255], [0.733412, 5.096399, 7.675355], [2.191572, 7.466679, 7.002071], [0.733412, 3.125535, 5.756962], [3.649732, 8.955521, 17.629233], [5.107893, 2.656861, 18.177018], [3.649732, 5.007063, 18.882518], [5.107893, 7.455437, 19.694462], [3.649732, 1.166417, 20.348328], [5.107893, 3.591299, 20.96301], [3.649732, 6.002419, 21.722182], [5.107893, 8.431066, 22.413244], [3.649732, 1.262843, 0.337149], [5.107893, 3.69149, 1.02821], [3.649732, 6.10261, 1.787383], [5.107893, 8.527492, 2.402065], [3.649732, 2.238472, 3.055931], [5.107893, 4.686846, 3.867875], [3.649732, 7.037048, 4.573375], [5.107893, 0.738388, 5.12116], [5.107893, 6.568374, 16.993431], [3.649732, 2.22723, 15.748321], [5.107893, 4.59751, 15.075037], [3.649732, 7.068918, 14.577137], [5.107893, 0.666951, 13.856788], [3.649732, 3.088457, 13.025806], [5.107893, 5.590352, 12.39871], [3.649732, 8.030089, 11.785881], [5.107893, 1.66382, 10.964511], [3.649732, 4.103557, 10.351683], [5.107893, 6.605452, 9.724587], [3.649732, 9.026958, 8.893605], [5.107893, 2.624991, 8.173255], [3.649732, 5.096399, 7.675355], [5.107893, 7.466679, 7.002071], [3.649732, 3.125535, 5.756962], [6.566053, 8.955521, 17.629233], [8.024213, 2.656861, 18.177018], [6.566053, 5.007063, 18.882518], [8.024213, 7.455437, 19.694462], [6.566053, 1.166417, 20.348328], [8.024213, 3.591299, 20.96301], [6.566053, 6.002419, 21.722182], [8.024213, 8.431066, 22.413244], [6.566053, 1.262843, 0.337149], [8.024213, 3.69149, 1.02821], [6.566053, 6.10261, 1.787383], [8.024213, 8.527492, 2.402065], [6.566053, 2.238472, 3.055931], [8.024213, 4.686846, 3.867875], [6.566053, 7.037048, 4.573375], [8.024213, 0.738388, 5.12116], [8.024213, 6.568374, 16.993431], [6.566053, 2.22723, 15.748321], [8.024213, 4.59751, 15.075037], [6.566053, 7.068918, 14.577137], [8.024213, 0.666951, 13.856788], [6.566053, 3.088457, 13.025806], [8.024213, 5.590352, 12.39871], [6.566053, 8.030089, 11.785881], [8.024213, 1.66382, 10.964511], [6.566053, 4.103557, 10.351683], [8.024213, 6.605452, 9.724587], [6.566053, 9.026958, 8.893605], [8.024213, 2.624991, 8.173255], [6.566053, 5.096399, 7.675355], [8.024213, 7.466679, 7.002071], [6.566053, 3.125535, 5.756962]]}}, {"cell": "Σ9(221) tilt boundary with one Ir", "site": "in place of one Au, 0.0 Å from site 9, with like sites only 2.92 Å apart, 12 neighbours at 2.81–2.90 Å and the next at 4.09", "energy_from_the_grain_eV": 0.031, "k_mesh": [4, 4, 2], "energy_eV": -1262477.540800615, "stress_GPa": [[1.9926, -0.0, -0.0], [-0.0, 1.2195, -0.0451], [-0.0, -0.0451, 0.4834]], "total_site_moment_bohr_magnetons": 0.0, "start_made_by": "relaxation in the learned potential PET-OMat", "start_angstrom": {"symbols": ["Au", "Au", "Au", "Au", "Au", "Au", "Au", "Au", "Au", "Au", "Au", "Au", "Au", "Au", "Au", "Au", "Au", "Au", "Au", "Au", "Au", "Au", "Au", "Au", "Au", "Au", "Au", "Au", "Au", "Au", "Au", "Au", "Au", "Au", "Au", "Au", "Au", "Au", "Au", "Au", "Au", "Au", "Au", "Au", "Au", "Au", "Au", "Au", "Au", "Au", "Au", "Au", "Au", "Au", "Au", "Au", "Au", "Au", "Au", "Au", "Au", "Au", "Au", "Au", "Au", "Au", "Au", "Ir", "Au", "Au", "Au", "Au", "Au", "Au", "Au", "Au", "Au", "Au", "Au", "Au", "Au", "Au", "Au", "Au", "Au", "Au", "Au", "Au", "Au", "Au", "Au", "Au", "Au", "Au", "Au", "Au"], "cell": [[8.748961, 0.0, 0.0], [0.0, 8.748961, 0.0], [0.0, 0.874896, 22.723757]], "positions": [[0.702305, 8.96649, 17.69246], [2.177216, 2.705332, 18.175201], [0.721594, 5.07349, 18.925551], [2.176461, 7.474378, 19.69626], [0.713886, 1.130044, 20.361453], [2.178092, 3.568453, 20.95094], [0.719085, 6.02554, 21.691945], [2.206893, 8.432075, 22.434452], [0.736817, 1.259563, 0.339966], [2.182934, 3.704079, 0.997123], [0.737206, 6.101938, 1.778668], [2.190979, 8.53997, 2.413684], [0.735831, 2.248037, 3.051687], [2.194491, 4.695202, 3.862317], [0.733708, 7.043134, 4.569811], [2.192098, 0.749431, 5.127777], [2.205864, 6.591322, 16.985739], [0.739211, 2.200179, 15.763521], [2.189466, 4.590996, 15.090107], [0.727289, 7.056328, 14.58919], [2.18956, 0.658211, 13.863983], [0.731276, 3.084473, 13.043555], [2.192232, 5.582883, 12.405807], [0.733045, 8.024383, 11.79118], [2.190852, 1.661127, 10.970368], [0.733798, 4.100203, 10.362522], [2.19284, 6.604865, 9.730228], [0.733932, 9.026044, 8.894415], [2.191715, 2.622247, 8.171237], [0.734017, 5.097155, 7.685535], [2.193512, 7.464239, 7.00099], [0.732684, 3.138765, 5.753748], [3.650676, 8.985436, 17.653984], [5.124137, 2.705332, 18.175201], [3.650676, 5.035631, 18.898649], [5.124892, 7.474378, 19.69626], [3.650676, 1.162004, 20.357794], [5.123261, 3.568453, 20.95094], [3.650676, 5.996102, 21.700478], [5.09446, 8.432075, 22.434452], [3.650676, 1.273694, 0.337603], [5.118419, 3.704079, 0.997123], [3.650676, 6.10238, 1.783895], [5.110373, 8.53997, 2.413684], [3.650676, 2.25906, 3.04308], [5.106862, 4.695202, 3.862317], [3.650676, 7.050316, 4.567936], [5.109255, 0.749431, 5.127777], [5.095489, 6.591322, 16.985739], [3.650676, 2.22057, 15.759252], [5.111887, 4.590996, 15.090107], [3.650676, 7.05778, 14.569135], [5.111793, 0.658211, 13.863983], [3.650676, 3.081876, 13.037944], [5.109121, 5.582883, 12.405807], [3.650676, 8.028569, 11.790991], [5.110501, 1.661127, 10.970368], [3.650676, 4.096087, 10.359107], [5.108513, 6.604865, 9.730228], [3.650676, 9.026382, 8.895918], [5.109637, 2.622247, 8.171237], [3.650676, 5.095446, 7.685539], [5.107841, 7.464239, 7.00099], [3.650676, 3.13459, 5.754509], [6.599048, 8.96649, 17.69246], [8.025157, 2.732376, 18.165894], [6.579759, 5.07349, 18.925551], [8.025157, 7.464277, 19.716358], [6.587466, 1.130044, 20.361453], [8.025157, 3.569354, 20.96862], [6.582268, 6.02554, 21.691945], [8.025157, 8.418196, 22.40955], [6.564536, 1.259563, 0.339966], [8.025157, 3.694023, 1.014155], [6.564147, 6.101938, 1.778668], [8.025157, 8.525324, 2.394932], [6.565522, 2.248037, 3.051687], [8.025157, 4.692375, 3.856775], [6.567645, 7.043134, 4.569811], [8.025157, 0.745249, 5.117246], [8.025157, 6.596669, 17.031654], [6.562142, 2.200179, 15.763521], [8.025157, 4.596025, 15.118383], [6.574064, 7.056328, 14.58919], [8.025157, 0.659926, 13.864044], [6.570077, 3.084473, 13.043555], [8.025157, 5.58133, 12.415664], [6.568308, 8.024383, 11.79118], [8.025157, 1.66198, 10.970264], [6.567555, 4.100203, 10.362522], [8.025157, 6.604723, 9.731527], [6.567421, 9.026044, 8.894415], [8.025157, 2.625223, 8.173807], [6.567336, 5.097155, 7.685535], [8.025157, 7.46756, 7.000105], [6.568669, 3.138765, 5.753748]]}, "relaxed_by_dft_angstrom": {"symbols": ["Au", "Au", "Au", "Au", "Au", "Au", "Au", "Au", "Au", "Au", "Au", "Au", "Au", "Au", "Au", "Au", "Au", "Au", "Au", "Au", "Au", "Au", "Au", "Au", "Au", "Au", "Au", "Au", "Au", "Au", "Au", "Au", "Au", "Au", "Au", "Au", "Au", "Au", "Au", "Au", "Au", "Au", "Au", "Au", "Au", "Au", "Au", "Au", "Au", "Au", "Au", "Au", "Au", "Au", "Au", "Au", "Au", "Au", "Au", "Au", "Au", "Au", "Au", "Au", "Au", "Au", "Au", "Ir", "Au", "Au", "Au", "Au", "Au", "Au", "Au", "Au", "Au", "Au", "Au", "Au", "Au", "Au", "Au", "Au", "Au", "Au", "Au", "Au", "Au", "Au", "Au", "Au", "Au", "Au", "Au", "Au"], "cell": [[8.748961, 0.0, 0.0], [0.0, 8.748961, 0.0], [0.0, 0.874896, 22.723757]], "positions": [[0.698836, 8.975989, 17.701828], [2.174878, 2.70105, 18.185401], [0.723544, 5.076679, 18.92437], [2.174913, 7.46981, 19.700667], [0.713068, 1.125689, 20.368277], [2.179455, 3.574847, 20.947356], [0.7147, 6.028607, 21.693327], [2.209346, 8.432319, 22.440804], [0.737259, 1.265066, 0.335137], [2.181123, 3.710909, 0.992077], [0.736452, 6.10675, 1.781375], [2.193144, 8.539729, 2.406812], [0.733937, 2.252052, 3.043163], [2.191757, 4.689332, 3.86221], [0.733466, 7.040589, 4.568212], [2.19408, 0.743407, 5.117555], [2.207303, 6.601364, 16.986106], [0.743275, 2.199413, 15.762616], [2.190524, 4.591172, 15.096414], [0.727148, 7.057467, 14.591637], [2.191091, 0.656649, 13.864004], [0.730668, 3.086162, 13.045293], [2.190913, 5.581327, 12.40607], [0.732418, 8.023447, 11.793089], [2.192406, 1.660732, 10.973026], [0.734091, 4.099281, 10.362245], [2.192529, 6.603656, 9.728449], [0.73531, 9.023255, 8.897569], [2.190791, 2.619456, 8.173519], [0.733099, 5.093353, 7.68132], [2.19289, 7.461315, 6.998281], [0.733144, 3.128389, 5.751248], [3.650676, 8.989099, 17.668706], [5.126475, 2.70105, 18.185401], [3.650676, 5.03262, 18.892899], [5.12644, 7.46981, 19.700667], [3.650676, 1.158442, 20.3694], [5.121898, 3.574847, 20.947356], [3.650676, 6.003074, 21.70265], [5.092007, 8.432319, 22.440804], [3.650676, 1.287904, 0.337782], [5.120229, 3.710909, 0.992077], [3.650676, 6.097779, 1.79242], [5.108208, 8.539729, 2.406812], [3.650676, 2.262392, 3.042206], [5.109596, 4.689332, 3.86221], [3.650676, 7.040492, 4.568623], [5.107273, 0.743407, 5.117555], [5.094049, 6.601364, 16.986106], [3.650676, 2.217728, 15.766447], [5.110829, 4.591172, 15.096414], [3.650676, 7.052526, 14.566421], [5.110261, 0.656649, 13.864004], [3.650676, 3.081179, 13.043646], [5.11044, 5.581327, 12.40607], [3.650676, 8.025342, 11.792664], [5.108946, 1.660732, 10.973026], [3.650676, 4.096953, 10.361498], [5.108824, 6.603656, 9.728449], [3.650676, 9.022296, 8.897471], [5.110561, 2.619456, 8.173519], [3.650676, 5.089789, 7.684181], [5.108463, 7.461315, 6.998281], [3.650676, 3.124566, 5.753996], [6.602517, 8.975989, 17.701828], [8.025157, 2.760458, 18.147272], [6.577809, 5.076679, 18.92437], [8.025157, 7.45812, 19.71013], [6.588285, 1.125689, 20.368277], [8.025157, 3.55615, 20.95707], [6.586652, 6.028607, 21.693327], [8.025157, 8.418421, 22.404318], [6.564094, 1.265066, 0.335137], [8.025157, 3.70419, 1.005094], [6.5649, 6.10675, 1.781375], [8.025157, 8.530343, 2.385619], [6.567415, 2.252052, 3.043163], [8.025157, 4.692293, 3.859231], [6.567887, 7.040589, 4.568212], [8.025157, 0.74167, 5.110891], [8.025157, 6.603551, 17.03498], [6.558078, 2.199413, 15.762616], [8.025157, 4.597599, 15.124142], [6.574204, 7.057467, 14.591637], [8.025157, 0.663031, 13.862294], [6.570685, 3.086162, 13.045293], [8.025157, 5.580771, 12.415415], [6.568935, 8.023447, 11.793089], [8.025157, 1.660236, 10.969636], [6.567262, 4.099281, 10.362245], [8.025157, 6.602093, 9.729423], [6.566042, 9.023255, 8.897569], [8.025157, 2.622437, 8.173259], [6.568254, 5.093353, 7.68132], [8.025157, 7.469613, 6.998931], [6.568209, 3.128389, 5.751248]]}}, {"cell": "Σ9(221) tilt boundary with one Ir", "site": "in place of one Au, 0.0 Å from site 8, with like sites only 2.91 Å apart, 12 neighbours at 2.85–3.00 Å and the next at 4.07", "energy_from_the_grain_eV": 0.098, "k_mesh": [4, 4, 2], "energy_eV": -1262477.470825888, "stress_GPa": [[2.0015, -0.0, -0.0], [-0.0, 1.2013, -0.0193], [-0.0, -0.0193, 0.5699]], "total_site_moment_bohr_magnetons": 0.0, "start_made_by": "relaxation in the learned potential PET-OMat", "start_angstrom": {"symbols": ["Au", "Au", "Au", "Au", "Au", "Au", "Au", "Au", "Au", "Au", "Au", "Au", "Au", "Au", "Au", "Au", "Au", "Au", "Au", "Au", "Au", "Au", "Au", "Au", "Au", "Au", "Au", "Au", "Au", "Au", "Au", "Au", "Au", "Au", "Au", "Au", "Au", "Au", "Au", "Au", "Au", "Au", "Au", "Au", "Au", "Au", "Au", "Au", "Au", "Au", "Au", "Au", "Au", "Au", "Au", "Au", "Au", "Au", "Au", "Au", "Au", "Au", "Au", "Au", "Au", "Au", "Au", "Au", "Au", "Au", "Au", "Au", "Au", "Au", "Au", "Au", "Au", "Au", "Au", "Au", "Au", "Au", "Au", "Au", "Au", "Au", "Au", "Ir", "Au", "Au", "Au", "Au", "Au", "Au", "Au", "Au"], "cell": [[8.748961, 0.0, 0.0], [0.0, 8.748961, 0.0], [0.0, 0.874896, 22.723757]], "positions": [[0.734884, 8.966726, 17.641661], [2.192516, 2.681918, 18.146003], [0.730159, 5.023251, 18.869002], [2.192516, 7.460158, 19.697816], [0.735639, 1.177934, 20.351426], [2.192516, 3.601455, 20.952477], [0.735015, 6.006186, 21.72553], [2.192516, 8.436224, 22.417304], [0.733911, 1.271649, 0.340226], [2.192516, 3.694815, 1.035035], [0.734181, 6.107264, 1.794055], [2.192516, 8.539352, 2.405923], [0.733623, 2.248282, 3.069896], [2.192516, 4.696666, 3.880527], [0.733915, 7.048948, 4.575852], [2.192516, 0.748048, 5.131752], [2.192516, 6.585458, 16.989777], [0.72263, 2.191015, 15.72137], [2.192516, 4.584652, 15.09953], [0.746627, 7.07043, 14.58088], [2.192516, 0.670597, 13.824674], [0.725637, 3.112365, 13.033422], [2.192516, 5.586462, 12.407251], [0.717841, 8.012184, 11.78211], [2.192516, 1.648146, 10.980095], [0.715997, 4.073211, 10.373135], [2.192516, 6.592922, 9.737851], [0.74727, 9.030282, 8.887073], [2.192516, 2.638756, 8.194508], [0.720868, 5.104383, 7.71989], [2.192516, 7.457131, 7.003698], [0.737531, 3.143696, 5.779142], [3.650148, 8.966726, 17.641661], [5.104654, 2.672831, 18.164436], [3.654874, 5.023251, 18.869002], [5.109346, 7.461859, 19.696624], [3.649393, 1.177934, 20.351426], [5.107872, 3.600908, 20.956633], [3.650018, 6.006186, 21.72553], [5.108233, 8.43614, 22.421849], [3.651122, 1.271649, 0.340226], [5.10895, 3.696077, 1.032864], [3.650852, 6.107264, 1.794055], [5.108585, 8.537348, 2.413299], [3.651409, 2.248282, 3.069896], [5.109364, 4.692311, 3.881279], [3.651117, 7.048948, 4.575852], [5.106262, 0.749607, 5.140016], [5.126438, 6.600217, 16.973471], [3.662403, 2.191015, 15.72137], [5.104616, 4.603899, 15.0952], [3.638405, 7.07043, 14.58088], [5.128494, 0.663603, 13.803974], [3.659395, 3.112365, 13.033422], [5.125828, 5.615168, 12.39872], [3.667192, 8.012184, 11.78211], [5.123466, 1.612399, 11.006157], [3.669036, 4.073211, 10.373135], [5.125267, 6.621904, 9.749725], [3.637763, 9.030282, 8.887073], [5.113954, 2.611906, 8.19277], [3.664164, 5.104383, 7.71989], [5.111431, 7.469708, 7.011946], [3.647502, 3.143696, 5.779142], [6.566997, 8.98006, 17.642734], [8.029339, 2.672831, 18.164436], [6.566997, 5.018915, 18.874477], [8.024648, 7.461859, 19.696624], [6.566997, 1.175609, 20.358553], [8.026122, 3.600908, 20.956633], [6.566997, 6.008301, 21.725312], [8.02576, 8.43614, 22.421849], [6.566997, 1.271011, 0.343262], [8.025044, 3.696077, 1.032864], [6.566997, 6.107217, 1.796834], [8.025409, 8.537348, 2.413299], [6.566997, 2.245829, 3.06805], [8.02463, 4.692311, 3.881279], [6.566997, 7.04771, 4.580326], [8.027731, 0.749607, 5.140016], [8.007556, 6.600217, 16.973471], [6.566997, 2.223722, 15.735547], [8.029377, 4.603899, 15.0952], [6.566997, 7.074192, 14.502808], [8.0055, 0.663603, 13.803974], [6.566997, 3.130971, 13.039573], [8.008166, 5.615168, 12.39872], [6.566997, 8.011423, 11.777002], [8.010528, 1.612399, 11.006157], [6.566997, 4.062904, 10.354965], [8.008726, 6.621904, 9.749725], [6.566997, 9.00545, 8.945199], [8.02004, 2.611906, 8.19277], [6.566997, 5.099487, 7.696441], [8.022562, 7.469708, 7.011946], [6.566997, 3.128747, 5.775059]]}, "relaxed_by_dft_angstrom": {"symbols": ["Au", "Au", "Au", "Au", "Au", "Au", "Au", "Au", "Au", "Au", "Au", "Au", "Au", "Au", "Au", "Au", "Au", "Au", "Au", "Au", "Au", "Au", "Au", "Au", "Au", "Au", "Au", "Au", "Au", "Au", "Au", "Au", "Au", "Au", "Au", "Au", "Au", "Au", "Au", "Au", "Au", "Au", "Au", "Au", "Au", "Au", "Au", "Au", "Au", "Au", "Au", "Au", "Au", "Au", "Au", "Au", "Au", "Au", "Au", "Au", "Au", "Au", "Au", "Au", "Au", "Au", "Au", "Au", "Au", "Au", "Au", "Au", "Au", "Au", "Au", "Au", "Au", "Au", "Au", "Au", "Au", "Au", "Au", "Au", "Au", "Au", "Au", "Ir", "Au", "Au", "Au", "Au", "Au", "Au", "Au", "Au"], "cell": [[8.748961, 0.0, 0.0], [0.0, 8.748961, 0.0], [0.0, 0.874896, 22.723757]], "positions": [[0.734884, 8.966726, 17.641661], [2.192516, 2.681918, 18.146003], [0.730159, 5.023251, 18.869002], [2.192516, 7.460158, 19.697816], [0.735639, 1.177934, 20.351426], [2.192516, 3.601455, 20.952477], [0.735015, 6.006186, 21.72553], [2.192516, 8.436224, 22.417304], [0.733911, 1.271649, 0.340226], [2.192516, 3.694815, 1.035035], [0.734181, 6.107264, 1.794055], [2.192516, 8.539352, 2.405923], [0.733623, 2.248282, 3.069896], [2.192516, 4.696666, 3.880527], [0.733915, 7.048948, 4.575852], [2.192516, 0.748048, 5.131752], [2.192516, 6.585458, 16.989777], [0.72263, 2.191015, 15.72137], [2.192516, 4.584652, 15.09953], [0.746627, 7.07043, 14.58088], [2.192516, 0.670597, 13.824674], [0.725637, 3.112365, 13.033422], [2.192516, 5.586462, 12.407251], [0.717841, 8.012184, 11.78211], [2.192516, 1.648146, 10.980095], [0.715997, 4.073211, 10.373135], [2.192516, 6.592922, 9.737851], [0.74727, 9.030282, 8.887073], [2.192516, 2.638756, 8.194508], [0.720868, 5.104383, 7.71989], [2.192516, 7.457131, 7.003698], [0.737531, 3.143696, 5.779142], [3.650148, 8.966726, 17.641661], [5.104654, 2.672831, 18.164436], [3.654874, 5.023251, 18.869002], [5.109346, 7.461859, 19.696624], [3.649393, 1.177934, 20.351426], [5.107872, 3.600908, 20.956633], [3.650018, 6.006186, 21.72553], [5.108233, 8.43614, 22.421849], [3.651122, 1.271649, 0.340226], [5.10895, 3.696077, 1.032864], [3.650852, 6.107264, 1.794055], [5.108585, 8.537348, 2.413299], [3.651409, 2.248282, 3.069896], [5.109364, 4.692311, 3.881279], [3.651117, 7.048948, 4.575852], [5.106262, 0.749607, 5.140016], [5.126438, 6.600217, 16.973471], [3.662403, 2.191015, 15.72137], [5.104616, 4.603899, 15.0952], [3.638405, 7.07043, 14.58088], [5.128494, 0.663603, 13.803974], [3.659395, 3.112365, 13.033422], [5.125828, 5.615168, 12.39872], [3.667192, 8.012184, 11.78211], [5.123466, 1.612399, 11.006157], [3.669036, 4.073211, 10.373135], [5.125267, 6.621904, 9.749725], [3.637763, 9.030282, 8.887073], [5.113954, 2.611906, 8.19277], [3.664164, 5.104383, 7.71989], [5.111431, 7.469708, 7.011946], [3.647502, 3.143696, 5.779142], [6.566997, 8.98006, 17.642734], [8.029339, 2.672831, 18.164436], [6.566997, 5.018915, 18.874477], [8.024648, 7.461859, 19.696624], [6.566997, 1.175609, 20.358553], [8.026122, 3.600908, 20.956633], [6.566997, 6.008301, 21.725312], [8.02576, 8.43614, 22.421849], [6.566997, 1.271011, 0.343262], [8.025044, 3.696077, 1.032864], [6.566997, 6.107217, 1.796834], [8.025409, 8.537348, 2.413299], [6.566997, 2.245829, 3.06805], [8.02463, 4.692311, 3.881279], [6.566997, 7.04771, 4.580326], [8.027731, 0.749607, 5.140016], [8.007556, 6.600217, 16.973471], [6.566997, 2.223722, 15.735547], [8.029377, 4.603899, 15.0952], [6.566997, 7.074192, 14.502808], [8.0055, 0.663603, 13.803974], [6.566997, 3.130971, 13.039573], [8.008166, 5.615168, 12.39872], [6.566997, 8.011423, 11.777002], [8.010528, 1.612399, 11.006157], [6.566997, 4.062904, 10.354965], [8.008726, 6.621904, 9.749725], [6.566997, 9.00545, 8.945199], [8.02004, 2.611906, 8.19277], [6.566997, 5.099487, 7.696441], [8.022562, 7.469708, 7.011946], [6.566997, 3.128747, 5.775059]]}}, {"cell": "Σ9(221) tilt boundary with one Ir", "site": "in place of one Au, 0.0 Å from site 10, with like sites only 2.92 Å apart, 12 neighbours at 2.82–2.93 Å and the next at 4.10", "energy_from_the_grain_eV": 0.209, "k_mesh": [4, 4, 2], "energy_eV": -1262477.360127772, "stress_GPa": [[2.0017, -0.0, -0.0], [-0.0, 1.1805, -0.1026], [-0.0, -0.1026, 0.5523]], "total_site_moment_bohr_magnetons": 0.0, "start_made_by": "relaxation in the learned potential PET-OMat", "start_angstrom": {"symbols": ["Au", "Au", "Au", "Au", "Au", "Au", "Au", "Au", "Au", "Au", "Au", "Au", "Au", "Au", "Au", "Au", "Au", "Au", "Au", "Au", "Au", "Au", "Au", "Au", "Au", "Au", "Au", "Au", "Au", "Au", "Au", "Au", "Au", "Au", "Au", "Au", "Au", "Au", "Au", "Au", "Au", "Au", "Au", "Au", "Au", "Au", "Au", "Au", "Au", "Au", "Au", "Au", "Au", "Au", "Au", "Au", "Au", "Au", "Au", "Au", "Au", "Au", "Au", "Au", "Au", "Au", "Au", "Au", "Au", "Au", "Au", "Au", "Au", "Au", "Au", "Au", "Au", "Au", "Au", "Au", "Au", "Au", "Au", "Au", "Au", "Au", "Ir", "Au", "Au", "Au", "Au", "Au", "Au", "Au", "Au", "Au"], "cell": [[8.748961, 0.0, 0.0], [0.0, 8.748961, 0.0], [0.0, 0.874896, 22.723757]], "positions": [[0.730025, 8.981347, 17.651578], [2.192919, 2.691084, 18.160677], [0.735047, 5.040739, 18.858765], [2.193093, 7.470834, 19.700126], [0.733395, 1.191632, 20.354396], [2.19222, 3.618902, 20.945922], [0.733917, 6.016797, 21.725558], [2.192695, 8.441728, 22.420186], [0.733872, 1.278669, 0.336179], [2.191662, 3.699442, 1.030752], [0.735208, 6.102639, 1.801396], [2.193508, 8.532247, 2.400563], [0.733616, 2.241631, 3.063653], [2.193703, 4.676669, 3.893309], [0.731745, 7.027503, 4.586561], [2.192018, 0.730172, 5.115087], [2.181625, 6.624607, 16.96822], [0.734546, 2.212764, 15.736696], [2.217626, 4.587154, 15.120411], [0.722212, 7.004815, 14.510656], [2.172175, 0.674006, 13.827604], [0.716119, 3.131153, 13.033557], [2.175013, 5.57436, 12.410107], [0.716915, 7.979049, 11.784104], [2.179319, 1.640906, 10.999204], [0.710846, 4.115653, 10.379593], [2.207105, 6.601935, 9.721564], [0.736938, 9.017383, 8.908707], [2.182437, 2.652912, 8.235401], [0.73533, 5.097961, 7.675192], [2.192052, 7.475824, 7.010367], [0.737152, 3.104445, 5.781283], [3.650677, 8.982018, 17.656133], [5.108434, 2.691084, 18.160677], [3.650677, 5.044219, 18.855724], [5.10826, 7.470834, 19.700126], [3.650677, 1.191229, 20.356898], [5.109133, 3.618902, 20.945922], [3.650677, 6.015845, 21.727248], [5.108659, 8.441728, 22.420186], [3.650677, 1.282861, 0.333752], [5.109691, 3.699442, 1.030752], [3.650677, 6.100945, 1.803294], [5.107845, 8.532247, 2.400563], [3.650677, 2.245642, 3.063857], [5.10765, 4.676669, 3.893309], [3.650677, 7.029077, 4.583534], [5.109335, 0.730172, 5.115087], [5.119728, 6.624607, 16.96822], [3.650677, 2.195183, 15.733191], [5.083727, 4.587154, 15.120411], [3.650677, 7.091859, 14.572552], [5.129178, 0.674006, 13.827604], [3.650677, 3.098122, 13.036119], [5.12634, 5.57436, 12.410107], [3.650677, 8.004003, 11.793975], [5.122035, 1.640906, 10.999204], [3.650677, 4.09512, 10.375275], [5.094248, 6.601935, 9.721564], [3.650677, 9.043841, 8.902674], [5.118916, 2.652912, 8.235401], [3.650677, 5.098989, 7.680346], [5.109301, 7.475824, 7.010367], [3.650677, 3.096695, 5.79505], [6.571328, 8.981347, 17.651578], [8.025157, 2.698356, 18.154228], [6.566306, 5.040739, 18.858765], [8.025157, 7.470391, 19.698307], [6.567958, 1.191632, 20.354396], [8.025157, 3.617771, 20.948024], [6.567436, 6.016797, 21.725558], [8.025157, 8.442461, 22.420834], [6.567481, 1.278669, 0.336179], [8.025157, 3.698937, 1.031658], [6.566145, 6.102639, 1.801396], [8.025157, 8.531222, 2.406318], [6.567737, 2.241631, 3.063653], [8.025157, 4.677048, 3.887077], [6.569608, 7.027503, 4.586561], [8.025157, 0.726591, 5.129829], [8.025157, 6.609163, 16.966429], [6.566807, 2.212764, 15.736696], [8.025157, 4.593241, 15.070291], [6.579141, 7.004815, 14.510656], [8.025157, 0.671235, 13.846581], [6.585234, 3.131153, 13.033557], [8.025157, 5.573539, 12.397239], [6.584438, 7.979049, 11.784104], [8.025157, 1.632887, 10.980291], [6.590508, 4.115653, 10.379593], [8.025157, 6.56619, 9.757017], [6.564415, 9.017383, 8.908707], [8.025157, 2.619013, 8.19742], [6.566023, 5.097961, 7.675192], [8.025157, 7.464071, 7.03171], [6.564201, 3.104445, 5.781283]]}, "relaxed_by_dft_angstrom": {"symbols": ["Au", "Au", "Au", "Au", "Au", "Au", "Au", "Au", "Au", "Au", "Au", "Au", "Au", "Au", "Au", "Au", "Au", "Au", "Au", "Au", "Au", "Au", "Au", "Au", "Au", "Au", "Au", "Au", "Au", "Au", "Au", "Au", "Au", "Au", "Au", "Au", "Au", "Au", "Au", "Au", "Au", "Au", "Au", "Au", "Au", "Au", "Au", "Au", "Au", "Au", "Au", "Au", "Au", "Au", "Au", "Au", "Au", "Au", "Au", "Au", "Au", "Au", "Au", "Au", "Au", "Au", "Au", "Au", "Au", "Au", "Au", "Au", "Au", "Au", "Au", "Au", "Au", "Au", "Au", "Au", "Au", "Au", "Au", "Au", "Au", "Au", "Ir", "Au", "Au", "Au", "Au", "Au", "Au", "Au", "Au", "Au"], "cell": [[8.748961, 0.0, 0.0], [0.0, 8.748961, 0.0], [0.0, 0.874896, 22.723757]], "positions": [[0.730025, 8.981347, 17.651578], [2.192919, 2.691084, 18.160677], [0.735047, 5.040739, 18.858765], [2.193093, 7.470834, 19.700126], [0.733395, 1.191632, 20.354396], [2.19222, 3.618902, 20.945922], [0.733917, 6.016797, 21.725558], [2.192695, 8.441728, 22.420186], [0.733872, 1.278669, 0.336179], [2.191662, 3.699442, 1.030752], [0.735208, 6.102639, 1.801396], [2.193508, 8.532247, 2.400563], [0.733616, 2.241631, 3.063653], [2.193703, 4.676669, 3.893309], [0.731745, 7.027503, 4.586561], [2.192018, 0.730172, 5.115087], [2.181625, 6.624607, 16.96822], [0.734546, 2.212764, 15.736696], [2.217626, 4.587154, 15.120411], [0.722212, 7.004815, 14.510656], [2.172175, 0.674006, 13.827604], [0.716119, 3.131153, 13.033557], [2.175013, 5.57436, 12.410107], [0.716915, 7.979049, 11.784104], [2.179319, 1.640906, 10.999204], [0.710846, 4.115653, 10.379593], [2.207105, 6.601935, 9.721564], [0.736938, 9.017383, 8.908707], [2.182437, 2.652912, 8.235401], [0.73533, 5.097961, 7.675192], [2.192052, 7.475824, 7.010367], [0.737152, 3.104445, 5.781283], [3.650677, 8.982018, 17.656133], [5.108434, 2.691084, 18.160677], [3.650677, 5.044219, 18.855724], [5.10826, 7.470834, 19.700126], [3.650677, 1.191229, 20.356898], [5.109133, 3.618902, 20.945922], [3.650677, 6.015845, 21.727248], [5.108659, 8.441728, 22.420186], [3.650677, 1.282861, 0.333752], [5.109691, 3.699442, 1.030752], [3.650677, 6.100945, 1.803294], [5.107845, 8.532247, 2.400563], [3.650677, 2.245642, 3.063857], [5.10765, 4.676669, 3.893309], [3.650677, 7.029077, 4.583534], [5.109335, 0.730172, 5.115087], [5.119728, 6.624607, 16.96822], [3.650677, 2.195183, 15.733191], [5.083727, 4.587154, 15.120411], [3.650677, 7.091859, 14.572552], [5.129178, 0.674006, 13.827604], [3.650677, 3.098122, 13.036119], [5.12634, 5.57436, 12.410107], [3.650677, 8.004003, 11.793975], [5.122035, 1.640906, 10.999204], [3.650677, 4.09512, 10.375275], [5.094248, 6.601935, 9.721564], [3.650677, 9.043841, 8.902674], [5.118916, 2.652912, 8.235401], [3.650677, 5.098989, 7.680346], [5.109301, 7.475824, 7.010367], [3.650677, 3.096695, 5.79505], [6.571328, 8.981347, 17.651578], [8.025157, 2.698356, 18.154228], [6.566306, 5.040739, 18.858765], [8.025157, 7.470391, 19.698307], [6.567958, 1.191632, 20.354396], [8.025157, 3.617771, 20.948024], [6.567436, 6.016797, 21.725558], [8.025157, 8.442461, 22.420834], [6.567481, 1.278669, 0.336179], [8.025157, 3.698937, 1.031658], [6.566145, 6.102639, 1.801396], [8.025157, 8.531222, 2.406318], [6.567737, 2.241631, 3.063653], [8.025157, 4.677048, 3.887077], [6.569608, 7.027503, 4.586561], [8.025157, 0.726591, 5.129829], [8.025157, 6.609163, 16.966429], [6.566807, 2.212764, 15.736696], [8.025157, 4.593241, 15.070291], [6.579141, 7.004815, 14.510656], [8.025157, 0.671235, 13.846581], [6.585234, 3.131153, 13.033557], [8.025157, 5.573539, 12.397239], [6.584438, 7.979049, 11.784104], [8.025157, 1.632887, 10.980291], [6.590508, 4.115653, 10.379593], [8.025157, 6.56619, 9.757017], [6.564415, 9.017383, 8.908707], [8.025157, 2.619013, 8.19742], [6.566023, 5.097961, 7.675192], [8.025157, 7.464071, 7.03171], [6.564201, 3.104445, 5.781283]]}}, {"cell": "clean Σ11(113) tilt boundary", "k_mesh": [4, 4, 2], "energy_eV": -1263695.1050534805, "stress_GPa": [[1.6013, 0.0228, -0.0602], [0.0228, 1.009, -0.0839], [-0.0602, -0.0839, 0.1366]], "total_site_moment_bohr_magnetons": 0.0, "start_made_by": "relaxation in the learned potential PET-OMat", "start_angstrom": {"symbols": ["Au", "Au", "Au", "Au", "Au", "Au", "Au", "Au", "Au", "Au", "Au", "Au", "Au", "Au", "Au", "Au", "Au", "Au", "Au", "Au", "Au", "Au", "Au", "Au", "Au", "Au", "Au", "Au", "Au", "Au", "Au", "Au", "Au", "Au", "Au", "Au", "Au", "Au", "Au", "Au", "Au", "Au", "Au", "Au", "Au", "Au", "Au", "Au", "Au", "Au", "Au", "Au", "Au", "Au", "Au", "Au", "Au", "Au", "Au", "Au", "Au", "Au", "Au", "Au", "Au", "Au", "Au", "Au", "Au", "Au", "Au", "Au", "Au", "Au", "Au", "Au", "Au", "Au", "Au", "Au", "Au", "Au", "Au", "Au", "Au", "Au", "Au", "Au", "Au", "Au", "Au", "Au", "Au", "Au", "Au", "Au"], "cell": [[8.748961, 0.0, -0.0], [0.0, 9.672341, 0.0], [-1.45816, 0.322411, 20.203903]], "positions": [[1.474496, 0.889188, 15.903014], [1.472455, 3.501271, 17.052538], [0.012107, 1.27836, 18.371809], [0.009896, 3.880504, 19.562474], [2.925532, 1.340649, 0.649553], [2.923322, 3.942793, 1.840217], [1.462973, 1.719882, 3.159488], [1.460933, 4.331966, 4.309012], [0.013176, 3.117841, 14.535569], [1.46879, 0.89803, 13.159774], [1.469209, 3.515287, 12.022887], [0.009664, 1.307419, 10.686783], [2.925765, 3.913735, 9.525243], [1.46622, 1.705866, 8.18914], [1.466639, 4.323123, 7.052253], [2.922253, 2.103312, 5.676458], [2.932656, 5.725358, 15.903014], [2.930615, 8.337442, 17.052538], [1.470267, 6.114531, 18.371809], [1.468057, 8.716675, 19.562474], [4.383692, 6.17682, 0.649553], [4.381482, 8.778964, 1.840217], [2.921134, 6.556053, 3.159488], [2.919093, 9.168136, 4.309012], [1.471336, 7.954012, 14.535569], [2.92695, 5.734201, 13.159774], [2.927369, 8.351458, 12.022887], [1.467824, 6.143589, 10.686783], [4.383925, 8.749905, 9.525243], [2.92438, 6.542037, 8.18914], [2.924799, 9.159294, 7.052253], [4.380413, 6.939483, 5.676458], [4.390816, 0.889188, 15.903014], [4.388776, 3.501271, 17.052538], [2.928428, 1.27836, 18.371809], [2.926217, 3.880504, 19.562474], [5.841853, 1.340649, 0.649553], [5.839642, 3.942793, 1.840217], [4.379294, 1.719882, 3.159488], [4.377253, 4.331966, 4.309012], [2.929496, 3.117841, 14.535569], [4.38511, 0.89803, 13.159774], [4.385529, 3.515287, 12.022887], [2.925984, 1.307419, 10.686783], [5.842086, 3.913735, 9.525243], [4.382541, 1.705866, 8.18914], [4.382959, 4.323123, 7.052253], [5.838574, 2.103312, 5.676458], [5.848977, 5.725358, 15.903014], [5.846936, 8.337442, 17.052538], [4.386588, 6.114531, 18.371809], [4.384377, 8.716675, 19.562474], [7.300013, 6.17682, 0.649553], [7.297802, 8.778964, 1.840217], [5.837454, 6.556053, 3.159488], [5.835413, 9.168136, 4.309012], [4.387656, 7.954012, 14.535569], [5.84327, 5.734201, 13.159774], [5.843689, 8.351458, 12.022887], [4.384144, 6.143589, 10.686783], [7.300246, 8.749905, 9.525243], [5.840701, 6.542037, 8.18914], [5.84112, 9.159294, 7.052253], [7.296734, 6.939483, 5.676458], [7.307137, 0.889188, 15.903014], [7.305096, 3.501271, 17.052538], [5.844748, 1.27836, 18.371809], [5.842537, 3.880504, 19.562474], [0.009212, 1.340649, 0.649553], [0.007001, 3.942793, 1.840217], [7.295614, 1.719882, 3.159488], [7.293574, 4.331966, 4.309012], [5.845817, 3.117841, 14.535569], [7.301431, 0.89803, 13.159774], [7.30185, 3.515287, 12.022887], [5.842305, 1.307419, 10.686783], [0.009445, 3.913735, 9.525243], [7.298861, 1.705866, 8.18914], [7.29928, 4.323123, 7.052253], [0.005933, 2.103312, 5.676458], [0.016336, 5.725358, 15.903014], [0.014295, 8.337442, 17.052538], [7.302908, 6.114531, 18.371809], [7.300698, 8.716675, 19.562474], [1.467372, 6.17682, 0.649553], [1.465161, 8.778964, 1.840217], [0.004813, 6.556053, 3.159488], [0.002772, 9.168136, 4.309012], [7.303977, 7.954012, 14.535569], [0.010629, 5.734201, 13.159774], [0.011048, 8.351458, 12.022887], [7.300465, 6.143589, 10.686783], [1.467605, 8.749905, 9.525243], [0.00806, 6.542037, 8.18914], [0.008479, 9.159294, 7.052253], [1.464093, 6.939483, 5.676458]]}, "relaxed_by_dft_angstrom": {"symbols": ["Au", "Au", "Au", "Au", "Au", "Au", "Au", "Au", "Au", "Au", "Au", "Au", "Au", "Au", "Au", "Au", "Au", "Au", "Au", "Au", "Au", "Au", "Au", "Au", "Au", "Au", "Au", "Au", "Au", "Au", "Au", "Au", "Au", "Au", "Au", "Au", "Au", "Au", "Au", "Au", "Au", "Au", "Au", "Au", "Au", "Au", "Au", "Au", "Au", "Au", "Au", "Au", "Au", "Au", "Au", "Au", "Au", "Au", "Au", "Au", "Au", "Au", "Au", "Au", "Au", "Au", "Au", "Au", "Au", "Au", "Au", "Au", "Au", "Au", "Au", "Au", "Au", "Au", "Au", "Au", "Au", "Au", "Au", "Au", "Au", "Au", "Au", "Au", "Au", "Au", "Au", "Au", "Au", "Au", "Au", "Au"], "cell": [[8.748961, 0.0, 0.0], [0.0, 9.672341, 0.0], [-1.45816, 0.322411, 20.203903]], "positions": [[1.462733, 0.82337, 15.901835], [1.465332, 3.448402, 17.048125], [0.008065, 1.247848, 18.374719], [0.009498, 3.867455, 19.557189], [2.92593, 1.353698, 0.654838], [2.927363, 3.973306, 1.837307], [1.470097, 1.772751, 3.163901], [1.472696, 4.397784, 4.310191], [0.010022, 3.039723, 14.536268], [1.473554, 0.843399, 13.15572], [1.470501, 3.47619, 12.028495], [0.010741, 1.298794, 10.679949], [2.924688, 3.92236, 9.532078], [1.464928, 1.744964, 8.183531], [1.461875, 4.377754, 7.056307], [2.925407, 2.181431, 5.675758], [2.920893, 5.65954, 15.901835], [2.923492, 8.284573, 17.048125], [1.466226, 6.084018, 18.374719], [1.467659, 8.703626, 19.557189], [4.384091, 6.189869, 0.654838], [4.385524, 8.809476, 1.837307], [2.928257, 6.608922, 3.163901], [2.930856, 9.233954, 4.310191], [1.468182, 7.875893, 14.536268], [2.931714, 5.67957, 13.15572], [2.928662, 8.31236, 12.028495], [1.468901, 6.134964, 10.679949], [4.382848, 8.75853, 9.532078], [2.923088, 6.581134, 8.183531], [2.920035, 9.213925, 7.056307], [4.383567, 7.017601, 5.675758], [4.379053, 0.82337, 15.901835], [4.381652, 3.448402, 17.048125], [2.924386, 1.247848, 18.374719], [2.925819, 3.867455, 19.557189], [5.842251, 1.353698, 0.654838], [5.843684, 3.973306, 1.837307], [4.386417, 1.772751, 3.163901], [4.389017, 4.397784, 4.310191], [2.926343, 3.039723, 14.536268], [4.389874, 0.843399, 13.15572], [4.386822, 3.47619, 12.028495], [2.927061, 1.298794, 10.679949], [5.841008, 3.92236, 9.532078], [4.381248, 1.744964, 8.183531], [4.378195, 4.377754, 7.056307], [5.841727, 2.181431, 5.675758], [5.837213, 5.65954, 15.901835], [5.839812, 8.284573, 17.048125], [4.382546, 6.084018, 18.374719], [4.383979, 8.703626, 19.557189], [7.300411, 6.189869, 0.654838], [7.301844, 8.809476, 1.837307], [5.844578, 6.608922, 3.163901], [5.847177, 9.233954, 4.310191], [4.384503, 7.875893, 14.536268], [5.848035, 5.67957, 13.15572], [5.844982, 8.31236, 12.028495], [4.385221, 6.134964, 10.679949], [7.299168, 8.75853, 9.532078], [5.839408, 6.581134, 8.183531], [5.836355, 9.213925, 7.056307], [7.299887, 7.017601, 5.675758], [7.295373, 0.82337, 15.901835], [7.297973, 3.448402, 17.048125], [5.840706, 1.247848, 18.374719], [5.842139, 3.867455, 19.557189], [0.00961, 1.353698, 0.654838], [0.011043, 3.973306, 1.837307], [7.302738, 1.772751, 3.163901], [7.305337, 4.397784, 4.310191], [5.842663, 3.039723, 14.536268], [7.306195, 0.843399, 13.15572], [7.303142, 3.47619, 12.028495], [5.843382, 1.298794, 10.679949], [0.008368, 3.92236, 9.532078], [7.297568, 1.744964, 8.183531], [7.294516, 4.377754, 7.056307], [0.009086, 2.181431, 5.675758], [0.004572, 5.65954, 15.901835], [0.007172, 8.284573, 17.048125], [7.298866, 6.084018, 18.374719], [7.300299, 8.703626, 19.557189], [1.46777, 6.189869, 0.654838], [1.469203, 8.809476, 1.837307], [0.011937, 6.608922, 3.163901], [0.014536, 9.233954, 4.310191], [7.300823, 7.875893, 14.536268], [0.015394, 5.67957, 13.15572], [0.012341, 8.31236, 12.028495], [7.301542, 6.134964, 10.679949], [1.466528, 8.75853, 9.532078], [0.006767, 6.581134, 8.183531], [0.003715, 9.213925, 7.056307], [1.467247, 7.017601, 5.675758]]}}, {"cell": "Σ11(113) tilt boundary with one Ir", "site": "in place of one Au, 0.0 Å from site 4, with like sites only 2.86 Å apart, 12 neighbours at 2.83–2.97 Å and the next at 4.02", "energy_from_the_grain_eV": 0.079, "k_mesh": [4, 4, 2], "energy_eV": -1262478.9460370939, "stress_GPa": [[1.7352, 0.0031, -0.0511], [0.0031, 1.4411, -0.089], [-0.0511, -0.089, 0.5955]], "total_site_moment_bohr_magnetons": 0.0, "start_made_by": "relaxation in the learned potential PET-OMat", "start_angstrom": {"symbols": ["Au", "Au", "Au", "Au", "Au", "Au", "Au", "Au", "Au", "Au", "Au", "Au", "Ir", "Au", "Au", "Au", "Au", "Au", "Au", "Au", "Au", "Au", "Au", "Au", "Au", "Au", "Au", "Au", "Au", "Au", "Au", "Au", "Au", "Au", "Au", "Au", "Au", "Au", "Au", "Au", "Au", "Au", "Au", "Au", "Au", "Au", "Au", "Au", "Au", "Au", "Au", "Au", "Au", "Au", "Au", "Au", "Au", "Au", "Au", "Au", "Au", "Au", "Au", "Au", "Au", "Au", "Au", "Au", "Au", "Au", "Au", "Au", "Au", "Au", "Au", "Au", "Au", "Au", "Au", "Au", "Au", "Au", "Au", "Au", "Au", "Au", "Au", "Au", "Au", "Au", "Au", "Au", "Au", "Au", "Au", "Au"], "cell": [[8.748961, 0.0, 0.0], [0.0, 9.672341, 0.0], [-1.45816, 0.322411, 20.203903]], "positions": [[1.464835, 0.806278, 15.898907], [1.461203, 3.434182, 17.051175], [0.010074, 1.246488, 18.373053], [0.007889, 3.870484, 19.564708], [2.924382, 1.368046, 0.663451], [2.926603, 3.991731, 1.86375], [1.465834, 1.801354, 3.174024], [1.46608, 4.428615, 4.345489], [0.019463, 3.018497, 14.508616], [1.467709, 0.820569, 13.152456], [1.493497, 3.45875, 11.994874], [0.003552, 1.270777, 10.687697], [2.926716, 3.925684, 9.54612], [1.490645, 1.795903, 8.216743], [1.495938, 4.402463, 7.101961], [2.924676, 2.182509, 5.671954], [2.916352, 5.640564, 15.91186], [2.924361, 8.272705, 17.054119], [1.465999, 6.077281, 18.382297], [1.469063, 8.707115, 19.563268], [4.383142, 6.198669, 0.667319], [4.384086, 8.82699, 1.846454], [2.928303, 6.626116, 3.18142], [2.927333, 9.253903, 4.31983], [1.467879, 7.851129, 14.538919], [2.936169, 5.674988, 13.170324], [2.930732, 8.308194, 12.02053], [1.489721, 6.088887, 10.666841], [4.384935, 8.758666, 9.541734], [2.926645, 6.581203, 8.216161], [2.925203, 9.226103, 7.076926], [4.385425, 7.047966, 5.691613], [4.381009, 0.804981, 15.899913], [4.381503, 3.433421, 17.045066], [2.92458, 1.246266, 18.376331], [2.925244, 3.870604, 19.569487], [5.83961, 1.368741, 0.658472], [5.844577, 3.99431, 1.850438], [4.38812, 1.801455, 3.175267], [4.394229, 4.428064, 4.347416], [2.924045, 3.021045, 14.531175], [4.393688, 0.821765, 13.153155], [4.369694, 3.459386, 11.993288], [2.930427, 1.325974, 10.675574], [5.82714, 3.919145, 9.535416], [4.363029, 1.795812, 8.217948], [4.349882, 4.402776, 7.104672], [5.83758, 2.227673, 5.695101], [5.83401, 5.64048, 15.898849], [5.841414, 8.270259, 17.049997], [4.382683, 6.078565, 18.379814], [4.385017, 8.707523, 19.563458], [7.301188, 6.201441, 0.659387], [7.301584, 8.830831, 1.842558], [5.846398, 6.635519, 3.175302], [5.845681, 9.268921, 4.318866], [4.38437, 7.851592, 14.538645], [5.851535, 5.641727, 13.146814], [5.833137, 8.257426, 12.017424], [4.372127, 6.088389, 10.665288], [7.303237, 8.756573, 9.531033], [5.852068, 6.626671, 8.173908], [5.82412, 9.284809, 7.069404], [7.30068, 7.076424, 5.684218], [7.296902, 0.806201, 15.894815], [7.296526, 3.43082, 17.026717], [5.842564, 1.245699, 18.373411], [5.844701, 3.871109, 19.554799], [0.010313, 1.368101, 0.656836], [0.010304, 3.994216, 1.849411], [7.301604, 1.802232, 3.167601], [7.3043, 4.428337, 4.328006], [5.829635, 3.01867, 14.505325], [7.305731, 0.789755, 13.148822], [7.306688, 3.441165, 12.019877], [5.856901, 1.270628, 10.688424], [0.030197, 3.919213, 9.534859], [7.301303, 1.781292, 8.198475], [7.297124, 4.421451, 7.070332], [0.012247, 2.228178, 5.694466], [-0.000459, 5.640627, 15.900477], [0.007717, 8.271178, 17.049534], [7.300105, 6.076655, 18.375157], [7.302698, 8.7083, 19.559005], [1.468769, 6.199188, 0.664262], [1.468223, 8.826632, 1.844933], [0.011309, 6.635477, 3.174322], [0.009856, 9.269137, 4.318853], [7.300367, 7.848776, 14.530709], [0.020589, 5.64181, 13.148886], [0.027978, 8.256687, 12.017608], [7.30628, 6.113603, 10.66515], [1.47278, 8.759123, 9.541488], [0.002933, 6.626235, 8.174226], [0.025597, 9.284513, 7.06945], [1.46644, 7.049225, 5.691518]]}, "relaxed_by_dft_angstrom": {"symbols": ["Au", "Au", "Au", "Au", "Au", "Au", "Au", "Au", "Au", "Au", "Au", "Au", "Ir", "Au", "Au", "Au", "Au", "Au", "Au", "Au", "Au", "Au", "Au", "Au", "Au", "Au", "Au", "Au", "Au", "Au", "Au", "Au", "Au", "Au", "Au", "Au", "Au", "Au", "Au", "Au", "Au", "Au", "Au", "Au", "Au", "Au", "Au", "Au", "Au", "Au", "Au", "Au", "Au", "Au", "Au", "Au", "Au", "Au", "Au", "Au", "Au", "Au", "Au", "Au", "Au", "Au", "Au", "Au", "Au", "Au", "Au", "Au", "Au", "Au", "Au", "Au", "Au", "Au", "Au", "Au", "Au", "Au", "Au", "Au", "Au", "Au", "Au", "Au", "Au", "Au", "Au", "Au", "Au", "Au", "Au", "Au"], "cell": [[8.748961, 0.0, 0.0], [0.0, 9.672341, 0.0], [-1.45816, 0.322411, 20.203903]], "positions": [[1.464835, 0.806278, 15.898907], [1.461203, 3.434182, 17.051175], [0.010074, 1.246488, 18.373053], [0.007889, 3.870484, 19.564708], [2.924382, 1.368046, 0.663451], [2.926603, 3.991731, 1.86375], [1.465834, 1.801354, 3.174024], [1.46608, 4.428615, 4.345489], [0.019463, 3.018497, 14.508616], [1.467709, 0.820569, 13.152456], [1.493497, 3.45875, 11.994874], [0.003552, 1.270777, 10.687697], [2.926716, 3.925684, 9.54612], [1.490645, 1.795903, 8.216743], [1.495938, 4.402463, 7.101961], [2.924676, 2.182509, 5.671954], [2.916352, 5.640564, 15.91186], [2.924361, 8.272705, 17.054119], [1.465999, 6.077281, 18.382297], [1.469063, 8.707115, 19.563268], [4.383142, 6.198669, 0.667319], [4.384086, 8.82699, 1.846454], [2.928303, 6.626116, 3.18142], [2.927333, 9.253903, 4.31983], [1.467879, 7.851129, 14.538919], [2.936169, 5.674988, 13.170324], [2.930732, 8.308194, 12.02053], [1.489721, 6.088887, 10.666841], [4.384935, 8.758666, 9.541734], [2.926645, 6.581203, 8.216161], [2.925203, 9.226103, 7.076926], [4.385425, 7.047966, 5.691613], [4.381009, 0.804981, 15.899913], [4.381503, 3.433421, 17.045066], [2.92458, 1.246266, 18.376331], [2.925244, 3.870604, 19.569487], [5.83961, 1.368741, 0.658472], [5.844577, 3.99431, 1.850438], [4.38812, 1.801455, 3.175267], [4.394229, 4.428064, 4.347416], [2.924045, 3.021045, 14.531175], [4.393688, 0.821765, 13.153155], [4.369694, 3.459386, 11.993288], [2.930427, 1.325974, 10.675574], [5.82714, 3.919145, 9.535416], [4.363029, 1.795812, 8.217948], [4.349882, 4.402776, 7.104672], [5.83758, 2.227673, 5.695101], [5.83401, 5.64048, 15.898849], [5.841414, 8.270259, 17.049997], [4.382683, 6.078565, 18.379814], [4.385017, 8.707523, 19.563458], [7.301188, 6.201441, 0.659387], [7.301584, 8.830831, 1.842558], [5.846398, 6.635519, 3.175302], [5.845681, 9.268921, 4.318866], [4.38437, 7.851592, 14.538645], [5.851535, 5.641727, 13.146814], [5.833137, 8.257426, 12.017424], [4.372127, 6.088389, 10.665288], [7.303237, 8.756573, 9.531033], [5.852068, 6.626671, 8.173908], [5.82412, 9.284809, 7.069404], [7.30068, 7.076424, 5.684218], [7.296902, 0.806201, 15.894815], [7.296526, 3.43082, 17.026717], [5.842564, 1.245699, 18.373411], [5.844701, 3.871109, 19.554799], [0.010313, 1.368101, 0.656836], [0.010304, 3.994216, 1.849411], [7.301604, 1.802232, 3.167601], [7.3043, 4.428337, 4.328006], [5.829635, 3.01867, 14.505325], [7.305731, 0.789755, 13.148822], [7.306688, 3.441165, 12.019877], [5.856901, 1.270628, 10.688424], [0.030197, 3.919213, 9.534859], [7.301303, 1.781292, 8.198475], [7.297124, 4.421451, 7.070332], [0.012247, 2.228178, 5.694466], [-0.000459, 5.640627, 15.900477], [0.007717, 8.271178, 17.049534], [7.300105, 6.076655, 18.375157], [7.302698, 8.7083, 19.559005], [1.468769, 6.199188, 0.664262], [1.468223, 8.826632, 1.844933], [0.011309, 6.635477, 3.174322], [0.009856, 9.269137, 4.318853], [7.300367, 7.848776, 14.530709], [0.020589, 5.64181, 13.148886], [0.027978, 8.256687, 12.017608], [7.30628, 6.113603, 10.66515], [1.47278, 8.759123, 9.541488], [0.002933, 6.626235, 8.174226], [0.025597, 9.284513, 7.06945], [1.46644, 7.049225, 5.691518]]}}, {"cell": "Σ11(113) tilt boundary with one Ir", "site": "in place of one Au, 0.1 Å from site 1, with like sites only 2.75 Å apart, 11 neighbours at 2.72–2.93 Å and the next at 4.04", "energy_from_the_grain_eV": 0.187, "k_mesh": [4, 4, 2], "energy_eV": -1262478.8416588786, "stress_GPa": [[1.7401, 0.0003, -0.0477], [0.0003, 1.4361, -0.1616], [-0.0477, -0.1616, 0.4783]], "total_site_moment_bohr_magnetons": 0.0, "start_made_by": "relaxation in the learned potential PET-OMat", "start_angstrom": {"symbols": ["Au", "Au", "Au", "Au", "Au", "Au", "Au", "Au", "Au", "Au", "Au", "Au", "Au", "Au", "Au", "Au", "Au", "Au", "Au", "Au", "Au", "Au", "Au", "Au", "Au", "Au", "Au", "Au", "Au", "Au", "Au", "Au", "Au", "Au", "Au", "Au", "Au", "Au", "Au", "Au", "Au", "Au", "Au", "Au", "Au", "Au", "Au", "Au", "Au", "Au", "Au", "Au", "Au", "Au", "Au", "Au", "Au", "Au", "Au", "Au", "Au", "Au", "Au", "Au", "Au", "Au", "Au", "Au", "Au", "Au", "Au", "Ir", "Au", "Au", "Au", "Au", "Au", "Au", "Au", "Au", "Au", "Au", "Au", "Au", "Au", "Au", "Au", "Au", "Au", "Au", "Au", "Au", "Au", "Au", "Au", "Au"], "cell": [[8.748961, 0.0, 0.0], [0.0, 9.672341, 0.0], [-1.45816, 0.322411, 20.203903]], "positions": [[1.459795, 0.809368, 15.909687], [1.46045, 3.422995, 17.085152], [0.008123, 1.218255, 18.389222], [0.002063, 3.830826, 19.597495], [2.924315, 1.295375, 0.675707], [2.927458, 3.939809, 1.873178], [1.484613, 1.751247, 3.16728], [1.4379, 4.406964, 4.333528], [0.010359, 3.03544, 14.545761], [1.471753, 0.853928, 13.160806], [1.472405, 3.491883, 12.028937], [0.017873, 1.335553, 10.676362], [2.929665, 3.950335, 9.54027], [1.465617, 1.792991, 8.171523], [1.479101, 4.438888, 7.07801], [2.928403, 2.224615, 5.673989], [2.911487, 5.636539, 15.908603], [2.919244, 8.260543, 17.054303], [1.464391, 6.048254, 18.389032], [1.467856, 8.661669, 19.570905], [4.383412, 6.146391, 0.672056], [4.3967, 8.749768, 1.857943], [2.930756, 6.579021, 3.195889], [2.930366, 9.233025, 4.313504], [1.46494, 7.869013, 14.542727], [2.935992, 5.684844, 13.160384], [2.929475, 8.328018, 12.034476], [1.471095, 6.161679, 10.68463], [4.391271, 8.7994, 9.533315], [2.926915, 6.644336, 8.202905], [2.927415, 9.274438, 7.059361], [4.380899, 7.067987, 5.692544], [4.375001, 0.8089, 15.909329], [4.376575, 3.426325, 17.059442], [2.921983, 1.2188, 18.389783], [2.930203, 3.831049, 19.596866], [5.838904, 1.319202, 0.667407], [5.85533, 3.950113, 1.860721], [4.374028, 1.750655, 3.167188], [4.43027, 4.406365, 4.332466], [2.920425, 3.033574, 14.547984], [4.390313, 0.855357, 13.160067], [4.391889, 3.492596, 12.025773], [2.931833, 1.323405, 10.680526], [5.860925, 3.969488, 9.512505], [4.395477, 1.792555, 8.170357], [4.367111, 4.439433, 7.077007], [5.863145, 2.264189, 5.64912], [5.830157, 5.642978, 15.904072], [5.837278, 8.264298, 17.050939], [4.37661, 6.054063, 18.377897], [4.381347, 8.672143, 19.56208], [7.299743, 6.176591, 0.640339], [7.302152, 8.800501, 1.850079], [5.864448, 6.572348, 3.178479], [5.854702, 9.241468, 4.310635], [4.381011, 7.871771, 14.540508], [5.852376, 5.689293, 13.155165], [5.846112, 8.332948, 12.030256], [4.390546, 6.162287, 10.682794], [7.303739, 8.804235, 9.529848], [5.85193, 6.63207, 8.182247], [5.855495, 9.270503, 7.046239], [7.300283, 6.982279, 5.648786], [7.293693, 0.808967, 15.906373], [7.294096, 3.424568, 17.057405], [5.840166, 1.220749, 18.383713], [5.841712, 3.840052, 19.565748], [0.010319, 1.318515, 0.667859], [-0.00031, 3.949701, 1.86144], [7.303857, 1.798912, 3.173915], [7.308864, 4.406214, 4.252297], [5.838079, 3.037632, 14.536911], [7.305521, 0.858018, 13.15523], [7.307814, 3.496049, 12.025973], [5.846174, 1.336366, 10.675641], [-0.000336, 3.968982, 9.514337], [7.304689, 1.807859, 8.178567], [7.297772, 4.428198, 6.972106], [-0.006052, 2.263141, 5.649161], [-0.001502, 5.636547, 15.909232], [0.005451, 8.260479, 17.05356], [7.301236, 6.052898, 18.378433], [7.303764, 8.671768, 19.562124], [1.467521, 6.146239, 0.672807], [1.458642, 8.749435, 1.858128], [-0.003368, 6.572389, 3.178497], [0.006865, 9.241388, 4.311782], [7.297938, 7.873678, 14.538976], [0.019043, 5.688474, 13.160063], [0.012976, 8.332106, 12.0321], [7.306763, 6.170353, 10.679895], [1.467426, 8.798671, 9.5346], [0.002158, 6.632493, 8.182058], [0.000614, 9.271714, 7.047902], [1.471247, 7.067864, 5.692815]]}, "relaxed_by_dft_angstrom": {"symbols": ["Au", "Au", "Au", "Au", "Au", "Au", "Au", "Au", "Au", "Au", "Au", "Au", "Au", "Au", "Au", "Au", "Au", "Au", "Au", "Au", "Au", "Au", "Au", "Au", "Au", "Au", "Au", "Au", "Au", "Au", "Au", "Au", "Au", "Au", "Au", "Au", "Au", "Au", "Au", "Au", "Au", "Au", "Au", "Au", "Au", "Au", "Au", "Au", "Au", "Au", "Au", "Au", "Au", "Au", "Au", "Au", "Au", "Au", "Au", "Au", "Au", "Au", "Au", "Au", "Au", "Au", "Au", "Au", "Au", "Au", "Au", "Ir", "Au", "Au", "Au", "Au", "Au", "Au", "Au", "Au", "Au", "Au", "Au", "Au", "Au", "Au", "Au", "Au", "Au", "Au", "Au", "Au", "Au", "Au", "Au", "Au"], "cell": [[8.748961, 0.0, 0.0], [0.0, 9.672341, 0.0], [-1.45816, 0.322411, 20.203903]], "positions": [[1.463354, 0.806966, 15.905256], [1.463051, 3.423482, 17.075677], [0.006744, 1.224947, 18.38688], [7.4e-05, 3.84463, 19.593374], [2.925709, 1.317778, 0.669662], [2.926327, 3.949265, 1.867825], [1.481121, 1.748914, 3.168956], [1.438354, 4.397712, 4.328282], [0.012922, 3.03579, 14.542519], [1.471571, 0.856767, 13.157029], [1.470812, 3.495475, 12.024147], [0.014058, 1.337448, 10.679977], [2.928672, 3.955673, 9.536351], [1.462899, 1.789349, 8.170527], [1.488508, 4.432811, 7.071131], [2.928315, 2.208658, 5.672549], [2.917831, 5.637157, 15.904928], [2.920673, 8.260882, 17.059367], [1.464423, 6.053431, 18.383637], [1.465845, 8.677242, 19.573189], [4.382824, 6.162303, 0.669002], [4.394118, 8.764203, 1.859973], [2.929381, 6.5808, 3.189954], [2.929391, 9.228015, 4.313721], [1.468458, 7.872579, 14.539625], [2.931576, 5.688071, 13.157104], [2.929474, 8.332478, 12.029006], [1.467482, 6.165537, 10.682231], [4.39232, 8.79613, 9.530823], [2.928279, 6.643103, 8.200656], [2.927749, 9.266192, 7.057844], [4.382853, 7.057694, 5.689037], [4.379192, 0.803903, 15.909058], [4.37912, 3.42392, 17.063429], [2.922692, 1.225833, 18.385505], [2.930256, 3.845183, 19.595567], [5.837806, 1.329947, 0.672398], [5.857088, 3.962418, 1.862555], [4.375223, 1.750603, 3.170626], [4.421893, 4.398911, 4.327607], [2.925475, 3.036576, 14.543834], [4.389826, 0.853257, 13.159213], [4.390118, 3.492281, 12.025349], [2.92932, 1.327194, 10.6755], [5.856072, 3.968814, 9.514649], [4.392644, 1.788677, 8.173536], [4.365842, 4.431939, 7.071699], [5.865565, 2.251497, 5.658041], [5.836759, 5.637998, 15.906487], [5.838383, 8.258844, 17.057749], [4.375878, 6.054394, 18.3779], [4.379302, 8.68131, 19.568892], [7.299906, 6.184645, 0.636454], [7.301999, 8.80254, 1.855469], [5.867365, 6.565747, 3.178666], [5.855372, 9.232983, 4.312714], [4.383244, 7.870352, 14.541711], [5.847916, 5.689066, 13.158349], [5.845871, 8.330474, 12.030924], [4.38948, 6.163712, 10.68405], [7.303456, 8.803207, 9.531162], [5.853282, 6.623192, 8.183438], [5.855786, 9.261234, 7.048596], [7.304366, 6.966527, 5.653415], [7.296384, 0.801907, 15.907861], [7.29697, 3.420845, 17.059093], [5.83921, 1.221806, 18.386631], [5.840665, 3.842426, 19.573638], [0.011826, 1.329218, 0.672239], [-0.002205, 3.960928, 1.862653], [7.302097, 1.796966, 3.174478], [7.305128, 4.386655, 4.258151], [5.840656, 3.036154, 14.54153], [7.30423, 0.856956, 13.157629], [7.304378, 3.495904, 12.029496], [5.843874, 1.334789, 10.679385], [0.000917, 3.967433, 9.513228], [7.302126, 1.80608, 8.182288], [7.300127, 4.426783, 6.977031], [-0.010166, 2.252222, 5.656274], [0.003344, 5.637003, 15.906387], [0.008652, 8.261027, 17.057319], [7.301489, 6.053815, 18.378309], [7.300965, 8.680418, 19.565932], [1.468438, 6.162197, 0.668242], [1.45955, 8.763626, 1.85919], [-0.007588, 6.564458, 3.177684], [0.003535, 9.232875, 4.311861], [7.301953, 7.871693, 14.540393], [0.016969, 5.689787, 13.159464], [0.012626, 8.333542, 12.029545], [7.304814, 6.167961, 10.68532], [1.464871, 8.799436, 9.531036], [0.002876, 6.623547, 8.182853], [-0.000323, 9.261601, 7.047386], [1.476227, 7.056879, 5.688731]]}}, {"cell": "Σ11(113) tilt boundary with one Ir", "site": "in place of one Au, 0.1 Å from site 3, with like sites only 2.92 Å apart, 12 neighbours at 2.88–2.96 Å and the next at 4.20", "energy_from_the_grain_eV": 0.238, "k_mesh": [4, 4, 2], "energy_eV": -1262478.7890356577, "stress_GPa": [[1.7947, 0.0067, -0.0494], [0.0067, 1.3581, -0.103], [-0.0494, -0.103, 0.5335]], "total_site_moment_bohr_magnetons": 0.0, "start_made_by": "relaxation in the learned potential PET-OMat", "start_angstrom": {"symbols": ["Au", "Au", "Au", "Au", "Au", "Au", "Au", "Au", "Au", "Au", "Au", "Au", "Au", "Au", "Au", "Au", "Au", "Au", "Au", "Au", "Au", "Au", "Au", "Au", "Au", "Au", "Au", "Au", "Au", "Au", "Au", "Ir", "Au", "Au", "Au", "Au", "Au", "Au", "Au", "Au", "Au", "Au", "Au", "Au", "Au", "Au", "Au", "Au", "Au", "Au", "Au", "Au", "Au", "Au", "Au", "Au", "Au", "Au", "Au", "Au", "Au", "Au", "Au", "Au", "Au", "Au", "Au", "Au", "Au", "Au", "Au", "Au", "Au", "Au", "Au", "Au", "Au", "Au", "Au", "Au", "Au", "Au", "Au", "Au", "Au", "Au", "Au", "Au", "Au", "Au", "Au", "Au", "Au", "Au", "Au", "Au"], "cell": [[8.748961, 0.0, 0.0], [0.0, 9.672341, 0.0], [-1.45816, 0.322411, 20.203903]], "positions": [[1.466985, 0.82361, 15.90811], [1.463211, 3.453052, 17.055627], [0.009344, 1.249121, 18.380718], [0.008527, 3.871495, 19.570368], [2.922259, 1.365668, 0.661117], [2.929909, 3.987155, 1.851765], [1.478146, 1.75017, 3.180368], [1.468997, 4.381132, 4.313783], [0.009514, 3.041542, 14.540157], [1.471741, 0.847377, 13.160481], [1.472898, 3.479302, 12.02591], [0.014245, 1.2921, 10.680152], [2.930577, 3.935986, 9.527511], [1.481653, 1.72049, 8.17668], [1.458689, 4.361769, 7.064688], [2.926877, 2.205488, 5.679557], [2.917981, 5.661981, 15.904474], [2.926795, 8.285213, 17.054181], [1.464824, 6.086687, 18.384551], [1.466943, 8.707161, 19.560422], [4.384805, 6.205572, 0.674528], [4.382729, 8.839512, 1.826953], [2.9433, 6.629601, 3.210567], [2.951676, 9.232283, 4.324073], [1.469231, 7.873946, 14.536693], [2.933239, 5.684328, 13.152256], [2.92828, 8.318922, 12.032859], [1.480145, 6.138639, 10.653574], [4.387322, 8.786382, 9.552585], [2.939181, 6.601856, 8.146907], [2.954862, 9.212431, 7.052198], [4.380443, 7.080085, 5.682884], [4.383461, 0.824451, 15.907815], [4.381194, 3.451627, 17.054621], [2.926268, 1.255389, 18.380362], [2.925615, 3.878447, 19.567368], [5.842138, 1.365337, 0.661452], [5.842376, 3.986653, 1.852141], [4.382458, 1.823662, 3.179261], [4.389341, 4.46907, 4.337011], [2.924342, 3.04517, 14.53919], [4.389416, 0.853889, 13.159524], [4.389636, 3.48637, 12.027068], [2.929321, 1.311431, 10.68178], [5.843452, 3.935096, 9.527576], [4.386094, 1.794749, 8.175548], [4.380864, 4.444888, 7.039565], [5.83841, 2.204649, 5.679235], [5.836095, 5.659054, 15.907217], [5.84306, 8.280033, 17.059], [4.38409, 6.087422, 18.385481], [4.388933, 8.707136, 19.564168], [7.292918, 6.191569, 0.692604], [7.295767, 8.807823, 1.852369], [5.830235, 6.630265, 3.21239], [5.811549, 9.23279, 4.323765], [4.386416, 7.879158, 14.540121], [5.8529, 5.684154, 13.153381], [5.849373, 8.31729, 12.034215], [4.388438, 6.151461, 10.670776], [7.298663, 8.756954, 9.526829], [5.826113, 6.60084, 8.147242], [5.813881, 9.210852, 7.0519], [7.266704, 6.997653, 5.681027], [7.299076, 0.819133, 15.90789], [7.296711, 3.448719, 17.053794], [5.844548, 1.248741, 18.381764], [5.842421, 3.871546, 19.569467], [0.008067, 1.347256, 0.664731], [0.011043, 3.956327, 1.851914], [7.28761, 1.748656, 3.180677], [7.310963, 4.380198, 4.313688], [5.841499, 3.043901, 14.538121], [7.306279, 0.846358, 13.160677], [7.305817, 3.479232, 12.02644], [5.849067, 1.310128, 10.681421], [0.012366, 3.904696, 9.529899], [7.290998, 1.719479, 8.176483], [7.302161, 4.359665, 7.064871], [0.008851, 2.155244, 5.681654], [-0.000762, 5.657156, 15.898142], [0.010071, 8.278052, 17.053152], [7.300518, 6.081299, 18.399357], [7.303275, 8.697558, 19.570666], [1.476736, 6.192499, 0.69161], [1.472485, 8.808712, 1.852201], [0.012434, 6.598917, 3.18799], [0.006922, 9.212198, 4.320505], [7.301708, 7.872536, 14.54008], [0.018347, 5.682534, 13.137454], [0.014386, 8.311766, 12.025093], [7.296913, 6.138778, 10.653261], [1.475456, 8.757748, 9.527276], [0.008829, 6.570852, 8.170339], [0.009548, 9.191332, 7.056066], [1.497099, 6.999011, 5.680669]]}, "relaxed_by_dft_angstrom": {"symbols": ["Au", "Au", "Au", "Au", "Au", "Au", "Au", "Au", "Au", "Au", "Au", "Au", "Au", "Au", "Au", "Au", "Au", "Au", "Au", "Au", "Au", "Au", "Au", "Au", "Au", "Au", "Au", "Au", "Au", "Au", "Au", "Ir", "Au", "Au", "Au", "Au", "Au", "Au", "Au", "Au", "Au", "Au", "Au", "Au", "Au", "Au", "Au", "Au", "Au", "Au", "Au", "Au", "Au", "Au", "Au", "Au", "Au", "Au", "Au", "Au", "Au", "Au", "Au", "Au", "Au", "Au", "Au", "Au", "Au", "Au", "Au", "Au", "Au", "Au", "Au", "Au", "Au", "Au", "Au", "Au", "Au", "Au", "Au", "Au", "Au", "Au", "Au", "Au", "Au", "Au", "Au", "Au", "Au", "Au", "Au", "Au"], "cell": [[8.748961, 0.0, 0.0], [0.0, 9.672341, 0.0], [-1.45816, 0.322411, 20.203903]], "positions": [[1.466985, 0.82361, 15.90811], [1.463211, 3.453052, 17.055627], [0.009344, 1.249121, 18.380718], [0.008527, 3.871495, 19.570368], [2.922259, 1.365668, 0.661117], [2.929909, 3.987155, 1.851765], [1.478146, 1.75017, 3.180368], [1.468997, 4.381132, 4.313783], [0.009514, 3.041542, 14.540157], [1.471741, 0.847377, 13.160481], [1.472898, 3.479302, 12.02591], [0.014245, 1.2921, 10.680152], [2.930577, 3.935986, 9.527511], [1.481653, 1.72049, 8.17668], [1.458689, 4.361769, 7.064688], [2.926877, 2.205488, 5.679557], [2.917981, 5.661981, 15.904474], [2.926795, 8.285213, 17.054181], [1.464824, 6.086687, 18.384551], [1.466943, 8.707161, 19.560422], [4.384805, 6.205572, 0.674528], [4.382729, 8.839512, 1.826953], [2.9433, 6.629601, 3.210567], [2.951676, 9.232283, 4.324073], [1.469231, 7.873946, 14.536693], [2.933239, 5.684328, 13.152256], [2.92828, 8.318922, 12.032859], [1.480145, 6.138639, 10.653574], [4.387322, 8.786382, 9.552585], [2.939181, 6.601856, 8.146907], [2.954862, 9.212431, 7.052198], [4.380443, 7.080085, 5.682884], [4.383461, 0.824451, 15.907815], [4.381194, 3.451627, 17.054621], [2.926268, 1.255389, 18.380362], [2.925615, 3.878447, 19.567368], [5.842138, 1.365337, 0.661452], [5.842376, 3.986653, 1.852141], [4.382458, 1.823662, 3.179261], [4.389341, 4.46907, 4.337011], [2.924342, 3.04517, 14.53919], [4.389416, 0.853889, 13.159524], [4.389636, 3.48637, 12.027068], [2.929321, 1.311431, 10.68178], [5.843452, 3.935096, 9.527576], [4.386094, 1.794749, 8.175548], [4.380864, 4.444888, 7.039565], [5.83841, 2.204649, 5.679235], [5.836095, 5.659054, 15.907217], [5.84306, 8.280033, 17.059], [4.38409, 6.087422, 18.385481], [4.388933, 8.707136, 19.564168], [7.292918, 6.191569, 0.692604], [7.295767, 8.807823, 1.852369], [5.830235, 6.630265, 3.21239], [5.811549, 9.23279, 4.323765], [4.386416, 7.879158, 14.540121], [5.8529, 5.684154, 13.153381], [5.849373, 8.31729, 12.034215], [4.388438, 6.151461, 10.670776], [7.298663, 8.756954, 9.526829], [5.826113, 6.60084, 8.147242], [5.813881, 9.210852, 7.0519], [7.266704, 6.997653, 5.681027], [7.299076, 0.819133, 15.90789], [7.296711, 3.448719, 17.053794], [5.844548, 1.248741, 18.381764], [5.842421, 3.871546, 19.569467], [0.008067, 1.347256, 0.664731], [0.011043, 3.956327, 1.851914], [7.28761, 1.748656, 3.180677], [7.310963, 4.380198, 4.313688], [5.841499, 3.043901, 14.538121], [7.306279, 0.846358, 13.160677], [7.305817, 3.479232, 12.02644], [5.849067, 1.310128, 10.681421], [0.012366, 3.904696, 9.529899], [7.290998, 1.719479, 8.176483], [7.302161, 4.359665, 7.064871], [0.008851, 2.155244, 5.681654], [-0.000762, 5.657156, 15.898142], [0.010071, 8.278052, 17.053152], [7.300518, 6.081299, 18.399357], [7.303275, 8.697558, 19.570666], [1.476736, 6.192499, 0.69161], [1.472485, 8.808712, 1.852201], [0.012434, 6.598917, 3.18799], [0.006922, 9.212198, 4.320505], [7.301708, 7.872536, 14.54008], [0.018347, 5.682534, 13.137454], [0.014386, 8.311766, 12.025093], [7.296913, 6.138778, 10.653261], [1.475456, 8.757748, 9.527276], [0.008829, 6.570852, 8.170339], [0.009548, 9.191332, 7.056066], [1.497099, 6.999011, 5.680669]]}}, {"cell": "clean Σ5(100) twist boundary", "k_mesh": [4, 4, 2], "energy_eV": -1316346.947718376, "stress_GPa": [[1.8846, -0.038, -0.0541], [-0.038, 1.7833, 0.018], [-0.0541, 0.018, 0.1908]], "total_site_moment_bohr_magnetons": 0.0, "start_made_by": "relaxation in the learned potential PET-OMat", "start_angstrom": {"symbols": ["Au", "Au", "Au", "Au", "Au", "Au", "Au", "Au", "Au", "Au", "Au", "Au", "Au", "Au", "Au", "Au", "Au", "Au", "Au", "Au", "Au", "Au", "Au", "Au", "Au", "Au", "Au", "Au", "Au", "Au", "Au", "Au", "Au", "Au", "Au", "Au", "Au", "Au", "Au", "Au", "Au", "Au", "Au", "Au", "Au", "Au", "Au", "Au", "Au", "Au", "Au", "Au", "Au", "Au", "Au", "Au", "Au", "Au", "Au", "Au", "Au", "Au", "Au", "Au", "Au", "Au", "Au", "Au", "Au", "Au", "Au", "Au", "Au", "Au", "Au", "Au", "Au", "Au", "Au", "Au", "Au", "Au", "Au", "Au", "Au", "Au", "Au", "Au", "Au", "Au", "Au", "Au", "Au", "Au", "Au", "Au", "Au", "Au", "Au", "Au"], "cell": [[8.748961, -2.91632, 0.0], [2.91632, 8.748961, 0.0], [1.749792, -0.583264, 21.268301]], "positions": [[10.52832, 2.248546, 17.20622], [4.685574, 2.324675, 16.860195], [4.673985, 5.31329, 17.206249], [7.675675, 2.337467, 17.205697], [10.43812, -0.601266, 17.205359], [11.928068, 3.802462, 19.191777], [6.127068, 3.735578, 19.197805], [9.05504, 0.870618, 19.289798], [3.24663, 0.924336, 19.188972], [3.276237, 3.7679, 19.193999], [0.018773, 0.001207, 0.010574], [10.527249, -0.582976, 21.277035], [10.520151, 2.338549, 21.267928], [2.93247, 2.913242, 0.02152], [2.925372, 5.834768, 0.012413], [1.524553, 1.449329, 2.097671], [10.176384, 1.483891, 2.09545], [10.205991, 4.327455, 2.100476], [4.397581, 4.381173, 1.99965], [7.325553, 1.516214, 2.091643], [2.9243, 3.003246, 4.083229], [3.014501, 5.853057, 4.08409], [5.776946, 2.914324, 4.083752], [8.778636, -0.061499, 4.0832], [8.767047, 2.927117, 4.429254], [2.695462, 1.97962, 14.71824], [10.855504, 3.252784, 14.71735], [4.333188, 4.31359, 14.71738], [6.668658, 2.67314, 14.717902], [9.053063, 0.868845, 15.063404], [4.685056, 2.32728, 12.633801], [4.145741, 6.396571, 12.731822], [9.364015, -1.114792, 12.734627], [8.74641, 2.862464, 12.725794], [11.046468, 1.177823, 12.729601], [9.642631, -3.206745, 10.644724], [9.058894, 0.871101, 10.633778], [2.635133, 2.047729, 10.646564], [10.817488, 3.204062, 10.642885], [4.393726, 4.380691, 10.655671], [8.767564, 2.924512, 8.655648], [2.406153, 4.073968, 8.559848], [4.706211, 2.389328, 8.563655], [4.088606, 6.366584, 8.554822], [9.30688, -1.14478, 8.557627], [10.757159, 3.272172, 6.571209], [4.399557, 4.382946, 6.226045], [6.783963, 2.578652, 6.571547], [9.119432, 0.938202, 6.572069], [2.597117, 1.999008, 6.572098], [4.695679, -0.667775, 17.20622], [10.518215, 5.240995, 16.860195], [7.590305, -0.519351, 17.206249], [1.843034, -0.578853, 17.205697], [7.521799, 5.231375, 17.205359], [6.095427, 0.886142, 19.191777], [9.043388, -2.097063, 19.197805], [6.138719, 6.703259, 19.289798], [9.079271, 3.840657, 19.188972], [9.108878, 6.684221, 19.193999], [5.851414, 2.917528, 0.010574], [7.610928, 5.249665, 21.277035], [4.68751, -0.577771, 21.267928], [8.765111, 5.829563, 0.02152], [5.841692, 0.002127, 0.012413], [7.357194, 4.36565, 2.097671], [4.343743, -1.432429, 2.09545], [4.37335, 1.411135, 2.100476], [7.313901, -1.451468, 1.99965], [4.409232, 7.348855, 2.091643], [8.756941, 5.919566, 4.083229], [5.930821, 0.020416, 4.08409], [11.609587, 5.830644, 4.083752], [5.862316, 5.771142, 4.0832], [2.934406, 0.010796, 4.429254], [8.528103, 4.89594, 14.71824], [5.022863, 0.336463, 14.71735], [7.249509, -1.519051, 14.71738], [9.584978, -3.159501, 14.717902], [6.136743, 6.701486, 15.063404], [10.517697, 5.2436, 12.633801], [7.062061, 0.56393, 12.731822], [6.447695, 4.717849, 12.734627], [2.913769, -0.053857, 12.725794], [5.213827, -1.738497, 12.729601], [6.72631, 2.625896, 10.644724], [6.142574, 6.703742, 10.633778], [8.467774, 4.96405, 10.646564], [4.984847, 0.287742, 10.642885], [7.310047, -1.45195, 10.655671], [2.934923, 0.008191, 8.655648], [5.322473, -1.758673, 8.559848], [10.538852, 5.305648, 8.563655], [7.004926, 0.533943, 8.554822], [6.39056, 4.687861, 8.557627], [4.924518, 0.355851, 6.571209], [7.315878, -1.449695, 6.226045], [3.867642, 8.411293, 6.571547], [6.203112, 6.770843, 6.572069], [8.429758, 4.915328, 6.572098]]}, "relaxed_by_dft_angstrom": {"symbols": ["Au", "Au", "Au", "Au", "Au", "Au", "Au", "Au", "Au", "Au", "Au", "Au", "Au", "Au", "Au", "Au", "Au", "Au", "Au", "Au", "Au", "Au", "Au", "Au", "Au", "Au", "Au", "Au", "Au", "Au", "Au", "Au", "Au", "Au", "Au", "Au", "Au", "Au", "Au", "Au", "Au", "Au", "Au", "Au", "Au", "Au", "Au", "Au", "Au", "Au", "Au", "Au", "Au", "Au", "Au", "Au", "Au", "Au", "Au", "Au", "Au", "Au", "Au", "Au", "Au", "Au", "Au", "Au", "Au", "Au", "Au", "Au", "Au", "Au", "Au", "Au", "Au", "Au", "Au", "Au", "Au", "Au", "Au", "Au", "Au", "Au", "Au", "Au", "Au", "Au", "Au", "Au", "Au", "Au", "Au", "Au", "Au", "Au", "Au", "Au"], "cell": [[8.748961, -2.91632, 0.0], [2.91632, 8.748961, 0.0], [1.749792, -0.583264, 21.268301]], "positions": [[10.526207, 2.264002, 17.208182], [4.684093, 2.327112, 16.847706], [4.674184, 5.304876, 17.207951], [7.659124, 2.337966, 17.210229], [10.451172, -0.59909, 17.207412], [11.932421, 3.810074, 19.191038], [6.125629, 3.748337, 19.205041], [9.05925, 0.8701, 19.289341], [3.245659, 0.915497, 19.188831], [3.271506, 3.769402, 19.191925], [0.018774, 0.001207, 0.010574], [10.532606, -0.584734, 21.27878], [10.524332, 2.340078, 21.271041], [2.928289, 2.911713, 0.018408], [2.920015, 5.836526, 0.010669], [1.5202, 1.441717, 2.098411], [10.181115, 1.48239, 2.097524], [10.206961, 4.336295, 2.100617], [4.393371, 4.381691, 2.000107], [7.326992, 1.503454, 2.084407], [2.926414, 2.98779, 4.081267], [3.001449, 5.850881, 4.082037], [5.793497, 2.913825, 4.07922], [8.778437, -0.053084, 4.081498], [8.768527, 2.92468, 4.441743], [2.686326, 1.989192, 14.716188], [10.850295, 3.246172, 14.715649], [4.344153, 4.324686, 14.715418], [6.682198, 2.663608, 14.71337], [9.05571, 0.869907, 15.075893], [4.681378, 2.329391, 12.634258], [4.146825, 6.405272, 12.732562], [9.359488, -1.122446, 12.734768], [8.755216, 2.871808, 12.718558], [11.051153, 1.176186, 12.731675], [9.642631, -3.206745, 10.644724], [9.061322, 0.867369, 10.63689], [2.629792, 2.049537, 10.64482], [10.822828, 3.202255, 10.644629], [4.391299, 4.384423, 10.652558], [8.771243, 2.922401, 8.655191], [2.401467, 4.075605, 8.557774], [4.697404, 2.379983, 8.570891], [4.093133, 6.374237, 8.554681], [9.305796, -1.153481, 8.556887], [10.766295, 3.262599, 6.573261], [4.396911, 4.381885, 6.213555], [6.770423, 2.588183, 6.576078], [9.108468, 0.927105, 6.574031], [2.602325, 2.005619, 6.5738], [4.693566, -0.652319, 17.208182], [10.516734, 5.243432, 16.847706], [7.590505, -0.527765, 17.207951], [1.826484, -0.578354, 17.210229], [7.534852, 5.233551, 17.207412], [6.09978, 0.893754, 19.191038], [9.041949, -2.084303, 19.205041], [6.142929, 6.702741, 19.289341], [9.0783, 3.831817, 19.188831], [9.104147, 6.685722, 19.191925], [5.851414, 2.917528, 0.010574], [7.616285, 5.247906, 21.27878], [4.691691, -0.576242, 21.271041], [8.760929, 5.828033, 0.018408], [5.836336, 0.003885, 0.010669], [7.352841, 4.358038, 2.098411], [4.348474, -1.433931, 2.097524], [4.374321, 1.419974, 2.100617], [7.309692, -1.450949, 2.000107], [4.410671, 7.336095, 2.084407], [8.759055, 5.90411, 4.081267], [5.917769, 0.018241, 4.082037], [11.626137, 5.830146, 4.07922], [5.862116, 5.779556, 4.081498], [2.935887, 0.008359, 4.441743], [8.518966, 4.905513, 14.716188], [5.017655, 0.329852, 14.715649], [7.260473, -1.507954, 14.715418], [9.598518, -3.169032, 14.71337], [6.139389, 6.702547, 15.075893], [10.514018, 5.245711, 12.634258], [7.063145, 0.572632, 12.732562], [6.443167, 4.710195, 12.734768], [2.922576, -0.044512, 12.718558], [5.218513, -1.740134, 12.731675], [6.72631, 2.625896, 10.644724], [6.145001, 6.700009, 10.63689], [8.462433, 4.965857, 10.64482], [4.990188, 0.285934, 10.644629], [7.307619, -1.448218, 10.652558], [2.938603, 0.00608, 8.655191], [5.317788, -1.757035, 8.557774], [10.530045, 5.296304, 8.570891], [7.009453, 0.541597, 8.554681], [6.389475, 4.67916, 8.556887], [4.933654, 0.346279, 6.573261], [7.313232, -1.450756, 6.213555], [3.854103, 8.420824, 6.576078], [6.192147, 6.759746, 6.574031], [8.434966, 4.92194, 6.5738]]}}, {"cell": "Σ5(100) twist boundary with one Ir", "site": "in place of one Au, 0.0 Å from site 5, 12 neighbours at 2.83–2.89 Å and the next at 4.09", "energy_from_the_grain_eV": 0.026, "k_mesh": [4, 4, 2], "energy_eV": -1315130.8462493503, "stress_GPa": [[2.2207, -0.0474, -0.0062], [-0.0474, 2.1177, 0.0181], [-0.0062, 0.0181, 0.4661]], "total_site_moment_bohr_magnetons": 0.0, "start_made_by": "relaxation in the learned potential PET-OMat", "start_angstrom": {"symbols": ["Au", "Au", "Au", "Au", "Au", "Au", "Au", "Au", "Au", "Au", "Au", "Au", "Au", "Au", "Au", "Au", "Au", "Au", "Au", "Au", "Au", "Au", "Au", "Au", "Au", "Au", "Au", "Au", "Au", "Au", "Au", "Au", "Au", "Au", "Au", "Au", "Au", "Au", "Au", "Au", "Au", "Au", "Au", "Au", "Au", "Au", "Au", "Au", "Au", "Au", "Au", "Au", "Au", "Au", "Au", "Au", "Au", "Au", "Au", "Au", "Au", "Au", "Au", "Au", "Au", "Au", "Au", "Au", "Au", "Au", "Au", "Au", "Au", "Au", "Au", "Au", "Au", "Au", "Au", "Au", "Ir", "Au", "Au", "Au", "Au", "Au", "Au", "Au", "Au", "Au", "Au", "Au", "Au", "Au", "Au", "Au", "Au", "Au", "Au", "Au"], "cell": [[8.748961, -2.91632, 0.0], [2.91632, 8.748961, 0.0], [1.749792, -0.583264, 21.268301]], "positions": [[10.55832, 2.259091, 17.181529], [4.684016, 2.330739, 16.850338], [4.692748, 5.311713, 17.203126], [7.670625, 2.324368, 17.203628], [10.448771, -0.588229, 17.203673], [11.947748, 3.813738, 19.182033], [6.136957, 3.743534, 19.205449], [9.066289, 0.871576, 19.282764], [3.248412, 0.917741, 19.18817], [3.282383, 3.77204, 19.191356], [0.02421, 0.00644, 0.007475], [10.536253, -0.581341, 21.277756], [10.535382, 2.341238, 21.269501], [2.935491, 2.911208, 0.024379], [2.930682, 5.836912, 0.008543], [1.525064, 1.445315, 2.101844], [10.185919, 1.48397, 2.103461], [10.216767, 4.339441, 2.097814], [4.401224, 4.381744, 2.006361], [7.329449, 1.501981, 2.088141], [2.929884, 2.988026, 4.094536], [3.006548, 5.85295, 4.085977], [5.800406, 2.916185, 4.089751], [8.779554, -0.047756, 4.089592], [8.764703, 2.922411, 4.452207], [2.684555, 1.916029, 14.723706], [10.768608, 3.276052, 14.689152], [4.256267, 4.331414, 14.725771], [6.678686, 2.753113, 14.725835], [9.055767, 0.872607, 15.072637], [4.680227, 2.337891, 12.663183], [4.055606, 6.421188, 12.713885], [9.348441, -1.204082, 12.711806], [8.757522, 2.969234, 12.694026], [10.981188, 1.117161, 12.76135], [9.623611, -3.218486, 10.664801], [9.056158, 0.874889, 10.650615], [2.634991, 2.03323, 10.674787], [10.802161, 3.230795, 10.663393], [4.362816, 4.388752, 10.678959], [8.763325, 2.934971, 8.664749], [2.380569, 4.087435, 8.595744], [4.690163, 2.393113, 8.596963], [4.08209, 6.37238, 8.562617], [9.311882, -1.15613, 8.5736], [10.759107, 3.250549, 6.574663], [4.396082, 4.386003, 6.229658], [6.755476, 2.589163, 6.600181], [9.094272, 0.922596, 6.592211], [2.606938, 2.019726, 6.59841], [4.688994, -0.659892, 17.201544], [10.516376, 5.245409, 16.889021], [7.572845, -0.525231, 17.187968], [1.834292, -0.553663, 17.184509], [7.535807, 5.207444, 17.185273], [6.101673, 0.888964, 19.191398], [9.042815, -2.077406, 19.196796], [6.149468, 6.703701, 19.282324], [9.09066, 3.820662, 19.179409], [9.101372, 6.678697, 19.183897], [5.860368, 2.91485, 0.010927], [7.625449, 5.243557, 21.276318], [4.696061, -0.578296, 21.272465], [8.767217, 5.827753, 0.013183], [5.837763, 0.002785, 0.006914], [7.361317, 4.356642, 2.101965], [4.352887, -1.434457, 2.101773], [4.380056, 1.419785, 2.109993], [7.311015, -1.446321, 2.003079], [4.418049, 7.335199, 2.085992], [8.768385, 5.902023, 4.083099], [5.916323, 0.020373, 4.098893], [11.634828, 5.834392, 4.078819], [5.870359, 5.780127, 4.092457], [2.940938, 0.014111, 4.45636], [8.531724, 4.991589, 14.686368], [5.095366, 0.341568, 14.725618], [7.3283, -1.51626, 14.688692], [9.57118, -3.233252, 14.688508], [6.137513, 6.710848, 15.073746], [10.508164, 5.255557, 12.622255], [7.12516, 0.651576, 12.759684], [6.369131, 4.783779, 12.765263], [2.989339, -0.10258, 12.749216], [5.303158, -1.737162, 12.707175], [6.714893, 2.659614, 10.670153], [6.139554, 6.708035, 10.650293], [8.479267, 4.989748, 10.662133], [5.007094, 0.299473, 10.666986], [7.320953, -1.459744, 10.669453], [2.92918, 0.00534, 8.681201], [5.320913, -1.747903, 8.567557], [10.529291, 5.307003, 8.534689], [7.010968, 0.544081, 8.590726], [6.398994, 4.691791, 8.595012], [4.93148, 0.348562, 6.597847], [7.312616, -1.448962, 6.217462], [3.862388, 8.422984, 6.576933], [6.186348, 6.759257, 6.590686], [8.417712, 4.920988, 6.574212]]}, "relaxed_by_dft_angstrom": {"symbols": ["Au", "Au", "Au", "Au", "Au", "Au", "Au", "Au", "Au", "Au", "Au", "Au", "Au", "Au", "Au", "Au", "Au", "Au", "Au", "Au", "Au", "Au", "Au", "Au", "Au", "Au", "Au", "Au", "Au", "Au", "Au", "Au", "Au", "Au", "Au", "Au", "Au", "Au", "Au", "Au", "Au", "Au", "Au", "Au", "Au", "Au", "Au", "Au", "Au", "Au", "Au", "Au", "Au", "Au", "Au", "Au", "Au", "Au", "Au", "Au", "Au", "Au", "Au", "Au", "Au", "Au", "Au", "Au", "Au", "Au", "Au", "Au", "Au", "Au", "Au", "Au", "Au", "Au", "Au", "Au", "Ir", "Au", "Au", "Au", "Au", "Au", "Au", "Au", "Au", "Au", "Au", "Au", "Au", "Au", "Au", "Au", "Au", "Au", "Au", "Au"], "cell": [[8.748961, -2.91632, 0.0], [2.91632, 8.748961, 0.0], [1.749792, -0.583264, 21.268301]], "positions": [[10.55832, 2.259091, 17.181529], [4.684016, 2.330739, 16.850338], [4.692748, 5.311713, 17.203126], [7.670625, 2.324368, 17.203628], [10.448771, -0.588229, 17.203673], [11.947748, 3.813738, 19.182033], [6.136957, 3.743534, 19.205449], [9.066289, 0.871576, 19.282764], [3.248412, 0.917741, 19.18817], [3.282383, 3.77204, 19.191356], [0.02421, 0.00644, 0.007475], [10.536253, -0.581341, 21.277756], [10.535382, 2.341238, 21.269501], [2.935491, 2.911208, 0.024379], [2.930682, 5.836912, 0.008543], [1.525064, 1.445315, 2.101844], [10.185919, 1.48397, 2.103461], [10.216767, 4.339441, 2.097814], [4.401224, 4.381744, 2.006361], [7.329449, 1.501981, 2.088141], [2.929884, 2.988026, 4.094536], [3.006548, 5.85295, 4.085977], [5.800406, 2.916185, 4.089751], [8.779554, -0.047756, 4.089592], [8.764703, 2.922411, 4.452207], [2.684555, 1.916029, 14.723706], [10.768608, 3.276052, 14.689152], [4.256267, 4.331414, 14.725771], [6.678686, 2.753113, 14.725835], [9.055767, 0.872607, 15.072637], [4.680227, 2.337891, 12.663183], [4.055606, 6.421188, 12.713885], [9.348441, -1.204082, 12.711806], [8.757522, 2.969234, 12.694026], [10.981188, 1.117161, 12.76135], [9.623611, -3.218486, 10.664801], [9.056158, 0.874889, 10.650615], [2.634991, 2.03323, 10.674787], [10.802161, 3.230795, 10.663393], [4.362816, 4.388752, 10.678959], [8.763325, 2.934971, 8.664749], [2.380569, 4.087435, 8.595744], [4.690163, 2.393113, 8.596963], [4.08209, 6.37238, 8.562617], [9.311882, -1.15613, 8.5736], [10.759107, 3.250549, 6.574663], [4.396082, 4.386003, 6.229658], [6.755476, 2.589163, 6.600181], [9.094272, 0.922596, 6.592211], [2.606938, 2.019726, 6.59841], [4.688994, -0.659892, 17.201544], [10.516376, 5.245409, 16.889021], [7.572845, -0.525231, 17.187968], [1.834292, -0.553663, 17.184509], [7.535807, 5.207444, 17.185273], [6.101673, 0.888964, 19.191398], [9.042815, -2.077406, 19.196796], [6.149468, 6.703701, 19.282324], [9.09066, 3.820662, 19.179409], [9.101372, 6.678697, 19.183897], [5.860368, 2.91485, 0.010927], [7.625449, 5.243557, 21.276318], [4.696061, -0.578296, 21.272465], [8.767217, 5.827753, 0.013183], [5.837763, 0.002785, 0.006914], [7.361317, 4.356642, 2.101965], [4.352887, -1.434457, 2.101773], [4.380056, 1.419785, 2.109993], [7.311015, -1.446321, 2.003079], [4.418049, 7.335199, 2.085992], [8.768385, 5.902023, 4.083099], [5.916323, 0.020373, 4.098893], [11.634828, 5.834392, 4.078819], [5.870359, 5.780127, 4.092457], [2.940938, 0.014111, 4.45636], [8.531724, 4.991589, 14.686368], [5.095366, 0.341568, 14.725618], [7.3283, -1.51626, 14.688692], [9.57118, -3.233252, 14.688508], [6.137513, 6.710848, 15.073746], [10.508164, 5.255557, 12.622255], [7.12516, 0.651576, 12.759684], [6.369131, 4.783779, 12.765263], [2.989339, -0.10258, 12.749216], [5.303158, -1.737162, 12.707175], [6.714893, 2.659614, 10.670153], [6.139554, 6.708035, 10.650293], [8.479267, 4.989748, 10.662133], [5.007094, 0.299473, 10.666986], [7.320953, -1.459744, 10.669453], [2.92918, 0.00534, 8.681201], [5.320913, -1.747903, 8.567557], [10.529291, 5.307003, 8.534689], [7.010968, 0.544081, 8.590726], [6.398994, 4.691791, 8.595012], [4.93148, 0.348562, 6.597847], [7.312616, -1.448962, 6.217462], [3.862388, 8.422984, 6.576933], [6.186348, 6.759257, 6.590686], [8.417712, 4.920988, 6.574212]]}}, {"cell": "Σ5(100) twist boundary with one Ir", "site": "in place of one Au, 0.0 Å from site 4, with like sites only 2.85 Å apart, 12 neighbours at 2.82–3.04 Å and the next at 4.13", "energy_from_the_grain_eV": 0.05, "k_mesh": [4, 4, 2], "energy_eV": -1315130.8214826821, "stress_GPa": [[2.1577, -0.068, 0.0739], [-0.068, 2.0911, 0.0298], [0.0739, 0.0298, 0.5098]], "total_site_moment_bohr_magnetons": 0.0, "start_made_by": "relaxation in the learned potential PET-OMat", "start_angstrom": {"symbols": ["Au", "Au", "Au", "Au", "Au", "Au", "Au", "Au", "Au", "Au", "Au", "Au", "Au", "Au", "Au", "Au", "Au", "Au", "Au", "Au", "Au", "Au", "Au", "Au", "Au", "Au", "Au", "Au", "Au", "Au", "Au", "Ir", "Au", "Au", "Au", "Au", "Au", "Au", "Au", "Au", "Au", "Au", "Au", "Au", "Au", "Au", "Au", "Au", "Au", "Au", "Au", "Au", "Au", "Au", "Au", "Au", "Au", "Au", "Au", "Au", "Au", "Au", "Au", "Au", "Au", "Au", "Au", "Au", "Au", "Au", "Au", "Au", "Au", "Au", "Au", "Au", "Au", "Au", "Au", "Au", "Au", "Au", "Au", "Au", "Au", "Au", "Au", "Au", "Au", "Au", "Au", "Au", "Au", "Au", "Au", "Au", "Au", "Au", "Au", "Au"], "cell": [[8.748961, -2.91632, 0.0], [2.91632, 8.748961, 0.0], [1.749792, -0.583264, 21.268301]], "positions": [[10.448385, 2.294, 17.205975], [4.669413, 2.35971, 16.821534], [4.596282, 5.321413, 17.19689], [7.605177, 2.338656, 17.221138], [10.398216, -0.593698, 17.175986], [11.875352, 3.816108, 19.197998], [6.067748, 3.759102, 19.192305], [9.014674, 0.870651, 19.286832], [3.192792, 0.931753, 19.180648], [3.213173, 3.775816, 19.175548], [-0.020526, 0.007299, 0.006402], [10.493843, -0.57755, 21.279087], [10.481612, 2.346004, 21.274818], [2.891676, 2.920228, 0.01276], [2.875973, 5.838315, 0.008544], [1.49425, 1.449787, 2.101414], [10.154161, 1.484501, 2.101392], [10.176072, 4.343627, 2.104933], [4.36925, 4.381536, 2.004593], [7.300417, 1.509731, 2.093692], [2.909411, 2.990798, 4.091027], [2.978017, 5.853138, 4.077411], [5.782069, 2.91325, 4.10324], [8.760398, -0.047077, 4.095954], [8.760509, 2.925429, 4.461662], [2.743258, 1.993036, 14.723489], [10.959577, 3.239921, 14.721658], [4.408595, 4.354525, 14.667056], [6.714674, 2.676426, 14.697279], [9.069681, 0.891182, 15.068647], [4.708883, 2.277319, 12.642914], [4.163334, 6.411331, 12.696307], [9.441722, -1.078453, 12.747549], [8.775277, 2.897867, 12.727587], [11.111673, 1.218226, 12.730142], [9.698805, -3.228672, 10.687571], [9.102124, 0.88129, 10.649706], [2.675032, 2.042332, 10.666079], [10.891443, 3.205947, 10.661637], [4.432159, 4.401342, 10.698214], [8.816749, 2.926799, 8.683616], [2.435519, 4.078694, 8.572743], [4.727546, 2.386676, 8.617767], [4.124549, 6.37188, 8.528655], [9.358438, -1.16777, 8.601102], [10.777571, 3.262525, 6.581047], [4.401503, 4.386493, 6.220706], [6.788616, 2.596308, 6.602091], [9.123721, 0.915399, 6.597292], [2.63165, 2.012942, 6.594637], [4.610448, -0.656221, 17.199917], [10.500789, 5.255478, 16.855393], [7.517963, -0.514675, 17.201356], [1.76112, -0.56999, 17.223396], [7.467662, 5.235341, 17.172711], [6.042807, 0.894101, 19.186946], [8.988024, -2.064353, 19.202351], [6.095358, 6.701548, 19.282875], [9.014524, 3.849055, 19.194484], [9.047067, 6.690852, 19.186085], [5.811384, 2.92055, 0.008539], [7.571571, 5.256311, 21.281103], [4.650233, -0.567866, 21.269438], [8.721259, 5.837393, 0.02149], [5.795424, 0.008247, 0.016329], [7.323026, 4.362505, 2.106062], [4.321327, -1.429815, 2.10323], [4.349545, 1.42673, 2.107262], [7.285929, -1.446778, 2.007702], [4.380963, 7.343542, 2.081485], [8.733291, 5.907881, 4.094334], [5.898899, 0.018027, 4.08941], [11.608565, 5.832121, 4.086995], [5.8334, 5.787578, 4.085052], [2.934172, 0.017116, 4.45089], [8.573736, 4.903037, 14.731621], [5.091444, 0.306186, 14.732574], [7.357971, -1.523457, 14.710985], [9.670357, -3.198535, 14.664523], [6.101969, 6.705063, 15.025902], [10.586439, 5.216057, 12.649555], [7.115223, 0.575855, 12.736738], [6.460727, 4.766218, 12.750693], [2.990491, -0.108472, 12.736844], [5.335151, -1.757636, 12.727132], [6.758138, 2.634665, 10.664051], [6.163598, 6.693637, 10.65724], [8.506096, 4.961605, 10.663728], [5.039766, 0.2689, 10.648748], [7.37362, -1.456367, 10.664191], [2.966659, -0.002809, 8.663533], [5.331421, -1.765259, 8.591669], [10.56877, 5.299601, 8.58235], [7.048248, 0.528629, 8.562888], [6.41319, 4.679911, 8.572428], [4.958809, 0.35972, 6.598553], [7.315061, -1.450777, 6.228042], [3.872624, 8.435335, 6.574713], [6.225778, 6.764785, 6.572066], [8.459822, 4.925107, 6.595447]]}, "relaxed_by_dft_angstrom": {"symbols": ["Au", "Au", "Au", "Au", "Au", "Au", "Au", "Au", "Au", "Au", "Au", "Au", "Au", "Au", "Au", "Au", "Au", "Au", "Au", "Au", "Au", "Au", "Au", "Au", "Au", "Au", "Au", "Au", "Au", "Au", "Au", "Ir", "Au", "Au", "Au", "Au", "Au", "Au", "Au", "Au", "Au", "Au", "Au", "Au", "Au", "Au", "Au", "Au", "Au", "Au", "Au", "Au", "Au", "Au", "Au", "Au", "Au", "Au", "Au", "Au", "Au", "Au", "Au", "Au", "Au", "Au", "Au", "Au", "Au", "Au", "Au", "Au", "Au", "Au", "Au", "Au", "Au", "Au", "Au", "Au", "Au", "Au", "Au", "Au", "Au", "Au", "Au", "Au", "Au", "Au", "Au", "Au", "Au", "Au", "Au", "Au", "Au", "Au", "Au", "Au"], "cell": [[8.748961, -2.91632, 0.0], [2.91632, 8.748961, 0.0], [1.749792, -0.583264, 21.268301]], "positions": [[10.448385, 2.294, 17.205975], [4.669413, 2.35971, 16.821534], [4.596282, 5.321413, 17.19689], [7.605177, 2.338656, 17.221138], [10.398216, -0.593698, 17.175986], [11.875352, 3.816108, 19.197998], [6.067748, 3.759102, 19.192305], [9.014674, 0.870651, 19.286832], [3.192792, 0.931753, 19.180648], [3.213173, 3.775816, 19.175548], [-0.020526, 0.007299, 0.006402], [10.493843, -0.57755, 21.279087], [10.481612, 2.346004, 21.274818], [2.891676, 2.920228, 0.01276], [2.875973, 5.838315, 0.008544], [1.49425, 1.449787, 2.101414], [10.154161, 1.484501, 2.101392], [10.176072, 4.343627, 2.104933], [4.36925, 4.381536, 2.004593], [7.300417, 1.509731, 2.093692], [2.909411, 2.990798, 4.091027], [2.978017, 5.853138, 4.077411], [5.782069, 2.91325, 4.10324], [8.760398, -0.047077, 4.095954], [8.760509, 2.925429, 4.461662], [2.743258, 1.993036, 14.723489], [10.959577, 3.239921, 14.721658], [4.408595, 4.354525, 14.667056], [6.714674, 2.676426, 14.697279], [9.069681, 0.891182, 15.068647], [4.708883, 2.277319, 12.642914], [4.163334, 6.411331, 12.696307], [9.441722, -1.078453, 12.747549], [8.775277, 2.897867, 12.727587], [11.111673, 1.218226, 12.730142], [9.698805, -3.228672, 10.687571], [9.102124, 0.88129, 10.649706], [2.675032, 2.042332, 10.666079], [10.891443, 3.205947, 10.661637], [4.432159, 4.401342, 10.698214], [8.816749, 2.926799, 8.683616], [2.435519, 4.078694, 8.572743], [4.727546, 2.386676, 8.617767], [4.124549, 6.37188, 8.528655], [9.358438, -1.16777, 8.601102], [10.777571, 3.262525, 6.581047], [4.401503, 4.386493, 6.220706], [6.788616, 2.596308, 6.602091], [9.123721, 0.915399, 6.597292], [2.63165, 2.012942, 6.594637], [4.610448, -0.656221, 17.199917], [10.500789, 5.255478, 16.855393], [7.517963, -0.514675, 17.201356], [1.76112, -0.56999, 17.223396], [7.467662, 5.235341, 17.172711], [6.042807, 0.894101, 19.186946], [8.988024, -2.064353, 19.202351], [6.095358, 6.701548, 19.282875], [9.014524, 3.849055, 19.194484], [9.047067, 6.690852, 19.186085], [5.811384, 2.92055, 0.008539], [7.571571, 5.256311, 21.281103], [4.650233, -0.567866, 21.269438], [8.721259, 5.837393, 0.02149], [5.795424, 0.008247, 0.016329], [7.323026, 4.362505, 2.106062], [4.321327, -1.429815, 2.10323], [4.349545, 1.42673, 2.107262], [7.285929, -1.446778, 2.007702], [4.380963, 7.343542, 2.081485], [8.733291, 5.907881, 4.094334], [5.898899, 0.018027, 4.08941], [11.608565, 5.832121, 4.086995], [5.8334, 5.787578, 4.085052], [2.934172, 0.017116, 4.45089], [8.573736, 4.903037, 14.731621], [5.091444, 0.306186, 14.732574], [7.357971, -1.523457, 14.710985], [9.670357, -3.198535, 14.664523], [6.101969, 6.705063, 15.025902], [10.586439, 5.216057, 12.649555], [7.115223, 0.575855, 12.736738], [6.460727, 4.766218, 12.750693], [2.990491, -0.108472, 12.736844], [5.335151, -1.757636, 12.727132], [6.758138, 2.634665, 10.664051], [6.163598, 6.693637, 10.65724], [8.506096, 4.961605, 10.663728], [5.039766, 0.2689, 10.648748], [7.37362, -1.456367, 10.664191], [2.966659, -0.002809, 8.663533], [5.331421, -1.765259, 8.591669], [10.56877, 5.299601, 8.58235], [7.048248, 0.528629, 8.562888], [6.41319, 4.679911, 8.572428], [4.958809, 0.35972, 6.598553], [7.315061, -1.450777, 6.228042], [3.872624, 8.435335, 6.574713], [6.225778, 6.764785, 6.572066], [8.459822, 4.925107, 6.595447]]}}, {"cell": "Σ5(100) twist boundary with one Ir", "site": "in place of one Au, 0.2 Å from site 1, with like sites only 2.70 Å apart, 10 neighbours at 2.66–2.91 Å and the next at 3.93", "energy_from_the_grain_eV": 0.164, "k_mesh": [4, 4, 2], "energy_eV": -1315130.7077309028, "stress_GPa": [[2.1025, -0.0122, 0.0569], [-0.0122, 2.0309, -0.0979], [0.0569, -0.0979, 0.499]], "total_site_moment_bohr_magnetons": 0.0, "start_made_by": "relaxation in the learned potential PET-OMat", "start_angstrom": {"symbols": ["Au", "Au", "Au", "Au", "Au", "Au", "Au", "Au", "Au", "Au", "Au", "Au", "Au", "Au", "Au", "Au", "Au", "Au", "Au", "Au", "Ir", "Au", "Au", "Au", "Au", "Au", "Au", "Au", "Au", "Au", "Au", "Au", "Au", "Au", "Au", "Au", "Au", "Au", "Au", "Au", "Au", "Au", "Au", "Au", "Au", "Au", "Au", "Au", "Au", "Au", "Au", "Au", "Au", "Au", "Au", "Au", "Au", "Au", "Au", "Au", "Au", "Au", "Au", "Au", "Au", "Au", "Au", "Au", "Au", "Au", "Au", "Au", "Au", "Au", "Au", "Au", "Au", "Au", "Au", "Au", "Au", "Au", "Au", "Au", "Au", "Au", "Au", "Au", "Au", "Au", "Au", "Au", "Au", "Au", "Au", "Au", "Au", "Au", "Au", "Au"], "cell": [[8.748961, -2.91632, 0.0], [2.91632, 8.748961, 0.0], [1.749792, -0.583264, 21.268301]], "positions": [[10.558162, 2.243056, 17.210799], [4.689927, 2.320221, 16.850486], [4.70435, 5.282494, 17.226552], [7.67873, 2.306016, 17.213496], [10.470118, -0.631453, 17.222616], [11.960202, 3.774621, 19.221764], [6.160417, 3.709852, 19.208045], [9.094067, 0.835904, 19.307495], [3.279658, 0.866188, 19.192706], [3.297206, 3.727345, 19.190861], [0.064148, -0.047614, 0.053935], [10.580685, -0.642115, 21.296431], [10.569058, 2.270979, 21.309336], [2.975304, 2.855062, 0.000272], [2.958311, 5.779166, 0.007599], [1.580121, 1.358842, 2.113134], [10.2407, 1.369468, 2.119525], [10.234584, 4.256288, 2.093878], [4.441244, 4.335476, 1.99864], [7.417949, 1.449632, 2.151233], [3.043917, 2.886794, 3.952745], [2.967271, 5.68849, 4.079803], [5.807831, 2.872051, 4.090338], [8.993592, -0.209449, 4.199959], [8.709426, 2.943626, 4.438547], [2.670896, 2.030607, 14.710113], [10.822473, 3.27819, 14.72396], [4.323152, 4.358382, 14.719169], [6.673906, 2.69807, 14.727352], [9.051861, 0.879671, 15.084449], [4.659368, 2.370648, 12.635263], [4.120394, 6.450694, 12.738213], [9.334476, -1.077748, 12.735878], [8.728144, 2.918596, 12.712691], [11.025215, 1.227222, 12.728775], [9.613687, -3.148747, 10.640025], [9.023049, 0.930708, 10.630973], [2.58903, 2.119072, 10.63825], [10.788284, 3.261617, 10.635903], [4.344587, 4.436183, 10.648212], [8.737204, 2.998699, 8.656512], [2.353847, 4.154104, 8.508284], [4.60526, 2.43422, 8.55062], [4.036175, 6.430562, 8.543846], [9.29107, -1.062295, 8.553209], [10.722983, 3.389484, 6.523228], [4.315445, 4.329563, 6.141676], [6.695373, 2.673799, 6.622926], [9.009929, 1.052353, 6.578417], [2.473823, 2.114323, 6.42867], [4.722461, -0.682072, 17.204364], [10.52002, 5.23651, 16.85596], [7.623405, -0.562009, 17.228621], [1.829113, -0.607388, 17.223492], [7.561523, 5.202153, 17.224262], [6.138493, 0.849695, 19.201158], [9.077401, -2.114389, 19.24481], [6.174323, 6.675643, 19.302337], [9.115043, 3.785406, 19.208618], [9.139332, 6.647766, 19.206498], [5.898711, 2.868834, 0.026551], [7.659307, 5.199731, 21.291895], [4.743461, -0.629196, 21.281552], [8.803727, 5.790097, 0.044164], [5.888177, -0.031137, 0.065103], [7.378276, 4.321358, 2.11561], [4.404267, -1.466817, 2.121167], [4.447086, 1.366673, 2.123406], [7.387406, -1.484761, 2.052836], [4.450701, 7.251444, 2.102265], [8.803569, 5.876226, 4.079429], [6.067476, -0.024217, 4.139423], [11.631121, 5.654312, 4.090914], [5.901036, 5.783676, 4.104083], [2.960181, 0.043604, 4.415512], [8.503076, 4.949025, 14.708168], [4.99232, 0.359518, 14.72192], [7.242892, -1.471282, 14.715373], [9.590315, -3.133344, 14.729941], [6.132768, 6.712939, 15.086339], [10.497143, 5.2897, 12.635551], [7.034732, 0.619206, 12.731386], [6.413717, 4.749901, 12.737547], [2.896128, 0.000448, 12.71492], [5.193938, -1.693689, 12.728376], [6.684186, 2.68191, 10.636575], [6.102534, 6.759195, 10.63521], [8.423656, 5.029436, 10.644697], [4.949818, 0.342266, 10.639031], [7.279129, -1.392872, 10.646911], [2.901877, 0.097983, 8.634596], [5.255804, -1.681491, 8.550205], [10.4812, 5.37025, 8.572456], [6.950805, 0.595429, 8.554713], [6.318463, 4.743782, 8.571821], [4.877256, 0.428151, 6.535305], [7.297619, -1.455632, 6.255933], [3.830191, 8.508112, 6.60737], [6.114097, 6.820223, 6.578016], [8.344423, 4.992566, 6.585153]]}, "relaxed_by_dft_angstrom": {"symbols": ["Au", "Au", "Au", "Au", "Au", "Au", "Au", "Au", "Au", "Au", "Au", "Au", "Au", "Au", "Au", "Au", "Au", "Au", "Au", "Au", "Ir", "Au", "Au", "Au", "Au", "Au", "Au", "Au", "Au", "Au", "Au", "Au", "Au", "Au", "Au", "Au", "Au", "Au", "Au", "Au", "Au", "Au", "Au", "Au", "Au", "Au", "Au", "Au", "Au", "Au", "Au", "Au", "Au", "Au", "Au", "Au", "Au", "Au", "Au", "Au", "Au", "Au", "Au", "Au", "Au", "Au", "Au", "Au", "Au", "Au", "Au", "Au", "Au", "Au", "Au", "Au", "Au", "Au", "Au", "Au", "Au", "Au", "Au", "Au", "Au", "Au", "Au", "Au", "Au", "Au", "Au", "Au", "Au", "Au", "Au", "Au", "Au", "Au", "Au", "Au"], "cell": [[8.748961, -2.91632, 0.0], [2.91632, 8.748961, 0.0], [1.749792, -0.583264, 21.268301]], "positions": [[10.560568, 2.241238, 17.205185], [4.696681, 2.321152, 16.854538], [4.707599, 5.283656, 17.227515], [7.683761, 2.311131, 17.212957], [10.468716, -0.635088, 17.220941], [11.961269, 3.770985, 19.215688], [6.163586, 3.707121, 19.209113], [9.091139, 0.834986, 19.301083], [3.283535, 0.868694, 19.18757], [3.297382, 3.72907, 19.190982], [0.066503, -0.044037, 0.04371], [10.573591, -0.641471, 21.286887], [10.564792, 2.272353, 21.298474], [2.973939, 2.857411, -0.001728], [2.960651, 5.781555, 0.012216], [1.57974, 1.375358, 2.118169], [10.24044, 1.381783, 2.103673], [10.233177, 4.256122, 2.0947], [4.440814, 4.335608, 2.003679], [7.406328, 1.455429, 2.149845], [3.018792, 2.919646, 3.973707], [2.983145, 5.708176, 4.081009], [5.78056, 2.866287, 4.100418], [8.966563, -0.173614, 4.179322], [8.711538, 2.923627, 4.434969], [2.676744, 2.030696, 14.71324], [10.822152, 3.28417, 14.720146], [4.317793, 4.361478, 14.722354], [6.672583, 2.701576, 14.727258], [9.05478, 0.883138, 15.082521], [4.661369, 2.376445, 12.64047], [4.116409, 6.45314, 12.736733], [9.332844, -1.075759, 12.740048], [8.722384, 2.923616, 12.711051], [11.019614, 1.228954, 12.73306], [9.611997, -3.149354, 10.639356], [9.023434, 0.928048, 10.635329], [2.59437, 2.117533, 10.647112], [10.781945, 3.260017, 10.633864], [4.342955, 4.438262, 10.653035], [8.734105, 2.992969, 8.655371], [2.356255, 4.138211, 8.51837], [4.617254, 2.436954, 8.545217], [4.037438, 6.424084, 8.549967], [9.28837, -1.07491, 8.556706], [10.721432, 3.362576, 6.530885], [4.319174, 4.341129, 6.157327], [6.711347, 2.659896, 6.611908], [9.021569, 1.031439, 6.587918], [2.49094, 2.086446, 6.440611], [4.727818, -0.684482, 17.203052], [10.523043, 5.239712, 16.851733], [7.625178, -0.556274, 17.221603], [1.837373, -0.608854, 17.221332], [7.563805, 5.203904, 17.223838], [6.141608, 0.845569, 19.201485], [9.073714, -2.122839, 19.231485], [6.177788, 6.670863, 19.303354], [9.117424, 3.790436, 19.205248], [9.141619, 6.650068, 19.207396], [5.896528, 2.867175, 0.0308], [7.657879, 5.197213, 21.296116], [4.738577, -0.627397, 21.283859], [8.802898, 5.789176, 0.041163], [5.884356, -0.028069, 0.062725], [7.38038, 4.31658, 2.119399], [4.401343, -1.465022, 2.120833], [4.424718, 1.373088, 2.129704], [7.38429, -1.48831, 2.038597], [4.449616, 7.263772, 2.104988], [8.807872, 5.871447, 4.078994], [6.055656, -0.03058, 4.128605], [11.634658, 5.681058, 4.083972], [5.911384, 5.776966, 4.105785], [2.96985, 0.042259, 4.416848], [8.500905, 4.948391, 14.705888], [4.99495, 0.363017, 14.722013], [7.238805, -1.473156, 14.713876], [9.591505, -3.128808, 14.730549], [6.132998, 6.717169, 15.085558], [10.495408, 5.2918, 12.631733], [7.03383, 0.61976, 12.733067], [6.408177, 4.756729, 12.737445], [2.892733, 0.00474, 12.717911], [5.188792, -1.69231, 12.728198], [6.681277, 2.684611, 10.637311], [6.10095, 6.764478, 10.633364], [8.420074, 5.028332, 10.642413], [4.946874, 0.346587, 10.642485], [7.275188, -1.394399, 10.652173], [2.901493, 0.098346, 8.633344], [5.258862, -1.687145, 8.558104], [10.484465, 5.365018, 8.567101], [6.955562, 0.595276, 8.566323], [6.320068, 4.740225, 8.568028], [4.896585, 0.406566, 6.545577], [7.300635, -1.452158, 6.25618], [3.82954, 8.483975, 6.598974], [6.122514, 6.815049, 6.581054], [8.354688, 4.984303, 6.582288]]}}, {"cell": "Σ5(100) twist boundary with one Ir", "site": "interstitial, with the grains slid, 11 neighbours at 2.65–3.04 Å and the next at 4.02", "energy_from_the_grain_eV": 0.627, "k_mesh": [4, 4, 2], "energy_eV": -1328293.693405156, "stress_GPa": [[0.1166, -0.1688, 0.2543], [-0.1688, -0.0992, 0.0956], [0.2543, 0.0956, -1.0339]], "total_site_moment_bohr_magnetons": 0.0, "start_made_by": "relaxation in the learned potential PET-OMat", "start_angstrom": {"symbols": ["Au", "Au", "Au", "Au", "Au", "Au", "Au", "Au", "Au", "Au", "Au", "Au", "Au", "Au", "Au", "Au", "Au", "Au", "Au", "Au", "Au", "Au", "Au", "Au", "Au", "Au", "Au", "Au", "Au", "Au", "Au", "Au", "Au", "Au", "Au", "Au", "Au", "Au", "Au", "Au", "Au", "Au", "Au", "Au", "Au", "Au", "Au", "Au", "Au", "Au", "Au", "Au", "Au", "Au", "Au", "Au", "Au", "Au", "Au", "Au", "Au", "Au", "Au", "Au", "Au", "Au", "Au", "Au", "Au", "Au", "Au", "Au", "Au", "Au", "Au", "Au", "Au", "Au", "Au", "Au", "Au", "Au", "Au", "Au", "Au", "Au", "Au", "Au", "Au", "Au", "Au", "Au", "Au", "Au", "Au", "Au", "Au", "Au", "Au", "Au", "Ir"], "cell": [[8.748961, -2.91632, 0.0], [2.91632, 8.748961, 0.0], [1.749792, -0.583264, 21.268301]], "positions": [[10.966411, 2.555792, 17.334393], [4.966064, 2.432167, 17.242351], [5.047646, 5.442278, 17.2845], [8.098645, 2.607552, 17.121758], [10.889375, -0.328525, 17.196919], [12.425672, 4.105945, 19.200309], [6.565899, 3.980054, 19.288872], [9.467783, 1.094752, 19.312152], [3.564149, 1.045415, 19.230815], [3.655165, 3.980713, 19.305766], [0.440283, 0.242628, 0.029151], [10.951555, -0.36486, 21.320345], [10.99324, 2.565638, 21.299383], [3.367164, 3.135375, 0.057452], [3.388266, 6.089251, 0.009036], [1.959365, 1.666291, 2.01726], [10.73006, 1.757721, 2.091393], [10.753061, 4.603934, 2.106526], [4.814528, 4.631051, 2.102206], [7.764002, 1.643116, 2.106548], [3.434423, 3.070149, 4.074583], [3.496438, 6.09029, 4.391003], [6.340352, 3.256273, 4.07555], [9.355915, 0.255629, 4.042293], [9.195068, 3.13248, 4.112201], [2.355254, 1.539461, 14.6595], [10.156331, 3.385816, 14.862264], [3.450751, 4.236205, 15.103804], [6.277061, 3.793609, 15.291607], [9.253693, 0.732388, 15.00533], [4.72223, 2.275477, 13.34119], [3.5672, 6.052356, 12.706587], [8.974494, -1.419891, 12.604343], [8.056694, 2.624869, 13.181591], [10.818924, 0.749072, 12.679976], [9.186672, -3.533566, 10.525397], [8.634519, 0.668928, 10.69624], [2.164525, 1.764215, 10.567132], [10.370436, 2.84597, 10.690643], [3.990094, 4.002337, 10.66359], [8.345442, 2.644597, 8.560442], [1.856839, 3.744423, 8.535741], [4.153392, 2.095112, 8.517963], [3.593726, 6.051381, 8.595021], [8.942272, -1.478514, 8.441248], [10.376638, 2.818038, 6.519327], [4.003185, 4.122841, 6.490646], [6.196955, 2.282274, 6.580121], [8.488986, 0.639007, 6.553109], [2.092918, 1.740552, 6.218187], [5.119476, -0.395468, 17.208966], [10.795711, 5.454978, 17.057103], [7.982279, -0.295158, 17.304386], [2.188706, -0.348386, 16.922656], [7.942267, 5.464615, 17.275116], [6.53932, 1.131007, 19.311487], [9.4534, -1.829339, 19.145626], [6.543056, 6.96156, 19.222352], [9.485538, 4.000513, 19.253276], [9.473747, 6.916047, 19.255235], [6.300302, 3.147937, 0.070307], [8.047512, 5.476506, 21.306183], [5.117331, -0.376812, 21.30184], [9.219327, 6.065715, 0.002551], [6.285679, 0.217971, 0.023624], [7.806134, 4.60392, 2.007588], [4.881753, -1.170186, 2.09786], [4.913629, 1.671168, 2.123763], [7.717352, -1.202952, 2.093117], [4.850822, 7.473402, 2.10645], [9.264608, 5.993806, 4.075162], [6.393655, 0.271119, 4.40247], [12.162559, 6.17377, 4.072705], [6.437508, 6.080808, 4.064971], [3.356035, 0.202406, 4.137855], [8.276566, 5.45692, 14.580398], [4.438688, -0.351805, 14.562924], [7.331185, -1.436955, 14.882708], [9.245204, -3.452772, 14.651686], [5.487246, 6.426778, 14.744487], [10.121391, 5.025932, 12.55064], [6.619235, 0.243471, 12.68308], [6.053522, 4.585083, 12.580837], [2.468823, -0.334789, 12.51865], [4.85493, -1.9396, 12.283688], [6.316206, 2.358426, 10.772344], [5.654777, 6.429248, 10.460269], [8.10059, 4.580682, 10.592473], [4.513275, 0.184917, 10.568854], [6.96815, -1.692795, 10.487564], [2.500518, -0.229005, 8.508375], [4.833732, -2.092092, 8.5103], [10.004508, 4.938734, 8.512793], [6.56059, 0.348985, 8.642513], [6.03456, 4.320208, 8.567542], [4.55824, -0.050204, 6.550265], [6.890183, -1.707658, 6.495683], [3.274671, 8.054073, 6.551143], [5.618567, 6.452737, 6.599238], [7.94808, 4.643167, 6.239073], [6.558015, 1.160021, 15.321022]]}, "relaxed_by_dft_angstrom": {"symbols": ["Au", "Au", "Au", "Au", "Au", "Au", "Au", "Au", "Au", "Au", "Au", "Au", "Au", "Au", "Au", "Au", "Au", "Au", "Au", "Au", "Au", "Au", "Au", "Au", "Au", "Au", "Au", "Au", "Au", "Au", "Au", "Au", "Au", "Au", "Au", "Au", "Au", "Au", "Au", "Au", "Au", "Au", "Au", "Au", "Au", "Au", "Au", "Au", "Au", "Au", "Au", "Au", "Au", "Au", "Au", "Au", "Au", "Au", "Au", "Au", "Au", "Au", "Au", "Au", "Au", "Au", "Au", "Au", "Au", "Au", "Au", "Au", "Au", "Au", "Au", "Au", "Au", "Au", "Au", "Au", "Au", "Au", "Au", "Au", "Au", "Au", "Au", "Au", "Au", "Au", "Au", "Au", "Au", "Au", "Au", "Au", "Au", "Au", "Au", "Au", "Ir"], "cell": [[8.748961, -2.91632, 0.0], [2.91632, 8.748961, 0.0], [1.749792, -0.583264, 21.268301]], "positions": [[10.968489, 2.556089, 17.32562], [4.997848, 2.441434, 17.261242], [5.062518, 5.43729, 17.2746], [8.090736, 2.599974, 17.148119], [10.903448, -0.326393, 17.192663], [12.42474, 4.086585, 19.203621], [6.576417, 3.981562, 19.291711], [9.471844, 1.103213, 19.300676], [3.583053, 1.063295, 19.23892], [3.666003, 3.982459, 19.305101], [0.436005, 0.233446, 0.035019], [10.941553, -0.365415, 21.310573], [10.984589, 2.568876, 21.296628], [3.375234, 3.13709, 0.058987], [3.387455, 6.090402, 0.013338], [1.951168, 1.672648, 2.017694], [10.714476, 1.744115, 2.081202], [10.737136, 4.587476, 2.119632], [4.814971, 4.635915, 2.092342], [7.75992, 1.660928, 2.10638], [3.428238, 3.098238, 4.06519], [3.497482, 6.090469, 4.407918], [6.314975, 3.236196, 4.064731], [9.340991, 0.242207, 4.044356], [9.197304, 3.130519, 4.093181], [2.33817, 1.544108, 14.6504], [10.15019, 3.409567, 14.86937], [3.44521, 4.23475, 15.103459], [6.28306, 3.782051, 15.266028], [9.256114, 0.757104, 15.019176], [4.700564, 2.274047, 13.310982], [3.569618, 6.053261, 12.696946], [8.971487, -1.427503, 12.588112], [8.103306, 2.595757, 13.111658], [10.790709, 0.767591, 12.683574], [9.182941, -3.528813, 10.526419], [8.626934, 0.659817, 10.684534], [2.185341, 1.770616, 10.577976], [10.34108, 2.852259, 10.693084], [3.980325, 4.004317, 10.666359], [8.327933, 2.639845, 8.563008], [1.869009, 3.747367, 8.533322], [4.174429, 2.102316, 8.508837], [3.584709, 6.043652, 8.605651], [8.94187, -1.461329, 8.462684], [10.350861, 2.842612, 6.522794], [3.992479, 4.117028, 6.501194], [6.219031, 2.275354, 6.56573], [8.517892, 0.640165, 6.557084], [2.100335, 1.730587, 6.205098], [5.1284, -0.394721, 17.204767], [10.82862, 5.465047, 17.085003], [7.992719, -0.295786, 17.296756], [2.217008, -0.349977, 16.925133], [7.952777, 5.466587, 17.277697], [6.543651, 1.111107, 19.320596], [9.474107, -1.840594, 19.140879], [6.541813, 6.973789, 19.215], [9.49169, 4.017741, 19.265381], [9.489105, 6.918055, 19.258095], [6.297002, 3.144473, 0.06778], [8.038973, 5.491797, 21.302533], [5.112668, -0.380306, 21.304421], [9.231409, 6.071918, 0.017472], [6.299321, 0.211228, 0.028055], [7.797753, 4.616839, 2.008863], [4.877163, -1.184691, 2.099909], [4.900568, 1.651652, 2.117273], [7.726723, -1.20693, 2.106413], [4.838508, 7.493727, 2.122036], [9.255381, 6.017156, 4.087371], [6.414621, 0.265103, 4.418114], [12.146024, 6.158221, 4.091617], [6.414122, 6.065692, 4.069331], [3.371986, 0.20305, 4.116674], [8.285501, 5.459365, 14.596566], [4.425686, -0.323899, 14.570354], [7.335847, -1.453476, 14.877462], [9.237302, -3.451691, 14.662763], [5.49125, 6.415722, 14.735251], [10.115445, 5.011596, 12.554491], [6.60368, 0.233547, 12.673878], [6.057797, 4.583226, 12.578349], [2.453233, -0.342235, 12.525784], [4.839422, -1.935665, 12.30315], [6.30456, 2.358167, 10.754404], [5.656937, 6.431137, 10.461064], [8.090177, 4.592754, 10.589175], [4.506338, 0.174735, 10.56426], [6.95043, -1.712107, 10.497261], [2.494833, -0.222666, 8.514], [4.839031, -2.092854, 8.50684], [10.01093, 4.936821, 8.506697], [6.558728, 0.334421, 8.638466], [6.027416, 4.332947, 8.553828], [4.54294, -0.035141, 6.550754], [6.894755, -1.718317, 6.521837], [3.301219, 8.055649, 6.567483], [5.633276, 6.458758, 6.605186], [7.936568, 4.632659, 6.221903], [6.563314, 1.149946, 15.303662]]}}], "run_times": ["r²SCAN equation of state in the DFT code (1 atoms): 14 s on 16 vCPUs (Intel Xeon).", "vibrations with the learned potential PET-OMat (108 atoms): 68 s on 16 vCPUs (Intel Xeon).", "search for sites, and vibrations, with the learned potential PET-OMat, 4 runs (96 to 108 atoms): 82 to 366 s each on 16 vCPUs (AMD EPYC, Intel Xeon).", "r²SCAN relaxation, 7 runs (96 to 108 atoms): 139 to 306 s each on 16 vCPUs (AMD EPYC, Intel Xeon).", "search for the boundary's structure with the learned potential PET-OMat, 3 runs (96 to 100 atoms): 54 to 71 s each on 16 vCPUs (AMD EPYC, Intel Xeon).", "r²SCAN relaxation, 8 runs (96 to 101 atoms): 173 to 615 s each on 60 vCPUs (AMD EPYC, Intel Xeon)."]}